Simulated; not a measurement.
{"material": "In in Rh at 500 K", "family": "solutes at the grain boundaries of liners, plugs and other chip metals", "design": {"metal": "Rh", "solute": "In", "kelvin": 500}, "subject": "A solute's segregation to high-angle grain boundaries of a metal", "method": "The DFT code: r²SCAN with PAW at 420 eV and Gaussian smearing of 0.2 eV, extrapolated to none, with spin where the host is Co, and a starting spin on solutes that may keep one. One solute lies in a crystal of 96 to 128 atoms, or at one of three high-angle boundaries in a periodic bicrystal of 80 to 112. The learned potential PET-OMat (or PET-MAD, for Ti, and for O and F in Co, Mo and W) picks up to four sites at each, and DFT relaxes them. The boundaries' widths, the harmonic vibrations and the thermal expansion come from such a potential. White and Coghlan's isotherm combines the sites. Each energy is corrected, from DFT's stress, for the strain that the cell would release if the grain could swell or the boundary widen. The boundary's stiffness is the potential's.", "check_against_measurements": {"summary": "No usable free energy of one solute was found measured in any of these metals, so the checks are on others. On fourteen pairs in Cu, Ni, Al, Pt and Nb, the change between two solutes was 0.28 eV off, against 0.46 for predicting no change, and on ten in Fe it was 0.55 against 0.35, mostly since P and S were 1.1 and 0.7 eV too strong, with nearly every large change in the right direction. The measured values were about 0.6 of ours, so the error grows with the strength. Four pairs in hcp metals were checked, which is too few for a verdict. Ca and Y in Mg (−0.37 and −0.25 eV) were near the −0.32 and −0.27 that we derived from single boundaries' profiles (Mouhib 2024, whose own value from the peak is about −0.16, and Robson 2016). Co and Cr in Zr were too strong by 1.2 and 0.5 eV, against tracer diffusion's −0.07 and 0 (Corvalán Moya 2007), and the cause is unchecked. In an as-grown Ru film, which needn't be at equilibrium, one impurity that segregates in our calculation wasn't enriched at the boundaries (Wang and co-workers). Nothing checks the deepest site or the added volume, and the clean boundaries' energies, which the reports print, failed a check against hot metals, by threefold in W and Mo.", "properties": {"free energy of segregation to the boundaries": {"bar": "unchecked", "least_change_taken_as_resolved": "0.7 eV"}}, "failed": {"a clean boundary's energy": "an error in a change of 0.60 in the logarithm, against a bar of 0.30 and 0.50 for predicting no change"}}, "limits": "Three ordered boundaries stand for a polycrystal's. The sites fill independently, so solutes neither attract nor repel one another, beyond their own images 5 to 10 Å away. Whether the solute would dissolve or precipitate isn't tested. A site is set aside if the boundary rebuilds around it and stays so without the solute. In the small cell one grain can slide about 1 Å towards a solute. Such sites are kept, and their number is rough. A solute with no preference comes out near −0.05 eV, since the sites that are counted can make several monolayers. The boundaries in Ti, hcp Co and Au include twins or other boundaries of low energy, since some that are more general rebuild in the potential. r²SCAN in the DFT code gives hcp Co a fault of −75 mJ/m², against a measured 27 (Korner 1983), and magnetises Pd, which is held nonmagnetic here. The causes are unchecked. A solute with spin starts from one state in each cell, and no lower one is sought. In test cells of non-magnetic metals, of which only Cu's had a grain boundary, other starts lowered none by more than 0.13 eV, except Co in Au (0.7 eV). At the twist boundaries of Ti and hcp Co, the k-mesh lacks some of the cell's symmetry along its long axis, which the DFT code may warn of. The effect wasn't measured.", "values": [{"property": "volume that one dissolved atom adds", "value": 5.347, "unit": "Å³"}, {"property": "free energy of segregation to the boundaries", "value": -0.548, "unit": "eV"}, {"property": "segregation energy at the deepest site that was calculated", "value": -0.78, "unit": "eV"}], "free_energy_of_segregation_eV_by_kelvin": {"400": -0.554, "500": -0.548, "600": -0.543, "700": -0.538, "800": -0.535, "900": -0.532}, "report": "Rh is fcc here, with a = 3.800 Å and a bulk modulus of 282 GPa.\nIn the grain, In (in place of one Rh, 12 neighbours at 2.74 Å and the next at 3.79) changes the volume by +5.35 Å³, or +39% of one Rh atom's. The learned potential PET-OMat relaxed that cell, and r²SCAN relaxed it further.\nThe energy to move one In from the grain to each site, without vibrations, so that a negative one attracts it. The learned potential PET-OMat picked and first relaxed these sites, and r²SCAN in the DFT code relaxed them further wherever its forces asked for that. A site's number names a place in that clean boundary, and is the same for every solute in this metal. Its count can take in other sites that are nearly alike.\n  Σ5(210) tilt, clean 1.48 J/m² at 0 K:\n    -0.78 eV, counted as 6.2 sites/nm² (in place of one Rh, 0.0 Å from site 2, 12 neighbours at 2.82–2.88 Å and the next at 3.80)\n    -0.55 eV, counted as 6.2 sites/nm² (in place of one Rh, 0.3 Å from site 3, 11 neighbours at 2.69–2.97 Å and the next at 3.43)\n    -0.49 eV, counted as 6.2 sites/nm² (in place of one Rh, 0.3 Å from site 3, 11 neighbours at 2.69–3.01 Å and the next at 3.40)\n  Σ9(221) tilt, clean 1.19 J/m² at 0 K:\n    -0.26 eV, counted as 9.2 sites/nm² (in place of one Rh, 0.1 Å from site 3, with like sites only 2.69 Å apart, 12 neighbours at 2.68–3.18 Å and the next at 3.58)\n    -0.20 eV, counted as 9.2 sites/nm² (in place of one Rh, 0.2 Å from site 2, with like sites only 2.69 Å apart, 11 neighbours at 2.56–3.10 Å and the next at 3.60)\n    -0.14 eV, counted as 9.2 sites/nm² (in place of one Rh, 0.1 Å from site 4, with like sites only 2.69 Å apart, 11 neighbours at 2.67–2.84 Å and the next at 3.63)\n  Σ5(100) twist, clean 1.22 J/m² at 0 K:\n    -0.65 eV, counted as 5.5 sites/nm² (in place of one Rh, 0.0 Å from site 2, 12 neighbours at 2.79–2.83 Å and the next at 3.77)\n    -0.36 eV, counted as 22.2 sites/nm² (in place of one Rh, 0.1 Å from site 1, with like sites only 2.46 Å apart, 10 neighbours at 2.54–2.82 Å and the next at 3.31)\n    -0.10 eV, counted as 22.2 sites/nm² (in place of one Rh, 0.0 Å from site 3, with like sites only 2.67 Å apart, 12 neighbours at 2.69–2.82 Å and the next at 3.71)\nTo the three boundaries together, at 500 K and a quarter of a monolayer, the free energy of segregation is -0.55 eV. It would be -0.56 without the vibrations and thermal expansion, which are the learned potential's, on the structures that it relaxed.", "cells": [{"cell": "clean grain", "k_mesh": [6, 6, 6], "energy_eV": -692849.3279165209, "stress_GPa": [[-0.2297, 0.0, -0.0], [0.0, -0.2297, 0.0], [-0.0, 0.0, -0.2297]], "total_site_moment_bohr_magnetons": 0.0, "start_made_by": "the ideal lattice", "start_angstrom": {"symbols": ["Rh", "Rh", "Rh", "Rh", "Rh", "Rh", "Rh", "Rh", "Rh", "Rh", "Rh", "Rh", "Rh", "Rh", "Rh", "Rh", "Rh", "Rh", "Rh", "Rh", "Rh", "Rh", "Rh", "Rh", "Rh", "Rh", "Rh", "Rh", "Rh", "Rh", "Rh", "Rh", "Rh", "Rh", "Rh", "Rh", "Rh", "Rh", "Rh", "Rh", "Rh", "Rh", "Rh", "Rh", "Rh", "Rh", "Rh", "Rh", "Rh", "Rh", "Rh", "Rh", "Rh", "Rh", "Rh", "Rh", "Rh", "Rh", "Rh", "Rh", "Rh", "Rh", "Rh", "Rh", "Rh", "Rh", "Rh", "Rh", "Rh", "Rh", "Rh", "Rh", "Rh", "Rh", "Rh", "Rh", "Rh", "Rh", "Rh", "Rh", "Rh", "Rh", "Rh", "Rh", "Rh", "Rh", "Rh", "Rh", "Rh", "Rh", "Rh", "Rh", "Rh", "Rh", "Rh", "Rh", "Rh", "Rh", "Rh", "Rh", "Rh", "Rh", "Rh", "Rh", "Rh", "Rh", "Rh", "Rh"], "cell": [[11.3991, 0.0, 0.0], [0.0, 11.3991, 0.0], [0.0, 0.0, 11.3991]], "positions": [[0.0, 0.0, 0.0], [0.0, 1.89985, 1.89985], [1.89985, 0.0, 1.89985], [1.89985, 1.89985, 0.0], [0.0, 0.0, 3.7997], [0.0, 1.89985, 5.69955], [1.89985, 0.0, 5.69955], [1.89985, 1.89985, 3.7997], [0.0, 0.0, 7.5994], [0.0, 1.89985, 9.49925], [1.89985, 0.0, 9.49925], [1.89985, 1.89985, 7.5994], [0.0, 3.7997, 0.0], [0.0, 5.69955, 1.89985], [1.89985, 3.7997, 1.89985], [1.89985, 5.69955, 0.0], [0.0, 3.7997, 3.7997], [0.0, 5.69955, 5.69955], [1.89985, 3.7997, 5.69955], [1.89985, 5.69955, 3.7997], [0.0, 3.7997, 7.5994], [0.0, 5.69955, 9.49925], [1.89985, 3.7997, 9.49925], [1.89985, 5.69955, 7.5994], [0.0, 7.5994, 0.0], [0.0, 9.49925, 1.89985], [1.89985, 7.5994, 1.89985], [1.89985, 9.49925, 0.0], [0.0, 7.5994, 3.7997], [0.0, 9.49925, 5.69955], [1.89985, 7.5994, 5.69955], [1.89985, 9.49925, 3.7997], [0.0, 7.5994, 7.5994], [0.0, 9.49925, 9.49925], [1.89985, 7.5994, 9.49925], [1.89985, 9.49925, 7.5994], [3.7997, 0.0, 0.0], [3.7997, 1.89985, 1.89985], [5.69955, 0.0, 1.89985], [5.69955, 1.89985, 0.0], [3.7997, 0.0, 3.7997], [3.7997, 1.89985, 5.69955], [5.69955, 0.0, 5.69955], [5.69955, 1.89985, 3.7997], [3.7997, 0.0, 7.5994], [3.7997, 1.89985, 9.49925], [5.69955, 0.0, 9.49925], [5.69955, 1.89985, 7.5994], [3.7997, 3.7997, 0.0], [3.7997, 5.69955, 1.89985], [5.69955, 3.7997, 1.89985], [5.69955, 5.69955, 0.0], [3.7997, 3.7997, 3.7997], [3.7997, 5.69955, 5.69955], [5.69955, 3.7997, 5.69955], [5.69955, 5.69955, 3.7997], [3.7997, 3.7997, 7.5994], [3.7997, 5.69955, 9.49925], [5.69955, 3.7997, 9.49925], [5.69955, 5.69955, 7.5994], [3.7997, 7.5994, 0.0], [3.7997, 9.49925, 1.89985], [5.69955, 7.5994, 1.89985], [5.69955, 9.49925, 0.0], [3.7997, 7.5994, 3.7997], [3.7997, 9.49925, 5.69955], [5.69955, 7.5994, 5.69955], [5.69955, 9.49925, 3.7997], [3.7997, 7.5994, 7.5994], [3.7997, 9.49925, 9.49925], [5.69955, 7.5994, 9.49925], [5.69955, 9.49925, 7.5994], [7.5994, 0.0, 0.0], [7.5994, 1.89985, 1.89985], [9.49925, 0.0, 1.89985], [9.49925, 1.89985, 0.0], [7.5994, 0.0, 3.7997], [7.5994, 1.89985, 5.69955], [9.49925, 0.0, 5.69955], [9.49925, 1.89985, 3.7997], [7.5994, 0.0, 7.5994], [7.5994, 1.89985, 9.49925], [9.49925, 0.0, 9.49925], [9.49925, 1.89985, 7.5994], [7.5994, 3.7997, 0.0], [7.5994, 5.69955, 1.89985], [9.49925, 3.7997, 1.89985], [9.49925, 5.69955, 0.0], [7.5994, 3.7997, 3.7997], [7.5994, 5.69955, 5.69955], [9.49925, 3.7997, 5.69955], [9.49925, 5.69955, 3.7997], [7.5994, 3.7997, 7.5994], [7.5994, 5.69955, 9.49925], [9.49925, 3.7997, 9.49925], [9.49925, 5.69955, 7.5994], [7.5994, 7.5994, 0.0], [7.5994, 9.49925, 1.89985], [9.49925, 7.5994, 1.89985], [9.49925, 9.49925, 0.0], [7.5994, 7.5994, 3.7997], [7.5994, 9.49925, 5.69955], [9.49925, 7.5994, 5.69955], [9.49925, 9.49925, 3.7997], [7.5994, 7.5994, 7.5994], [7.5994, 9.49925, 9.49925], [9.49925, 7.5994, 9.49925], [9.49925, 9.49925, 7.5994]]}, "relaxed_by_dft_angstrom": {"symbols": ["Rh", "Rh", "Rh", "Rh", "Rh", "Rh", "Rh", "Rh", "Rh", "Rh", "Rh", "Rh", "Rh", "Rh", "Rh", "Rh", "Rh", "Rh", "Rh", "Rh", "Rh", "Rh", "Rh", "Rh", "Rh", "Rh", "Rh", "Rh", "Rh", "Rh", "Rh", "Rh", "Rh", "Rh", "Rh", "Rh", "Rh", "Rh", "Rh", "Rh", "Rh", "Rh", "Rh", "Rh", "Rh", "Rh", "Rh", "Rh", "Rh", "Rh", "Rh", "Rh", "Rh", "Rh", "Rh", "Rh", "Rh", "Rh", "Rh", "Rh", "Rh", "Rh", "Rh", "Rh", "Rh", "Rh", "Rh", "Rh", "Rh", "Rh", "Rh", "Rh", "Rh", "Rh", "Rh", "Rh", "Rh", "Rh", "Rh", "Rh", "Rh", "Rh", "Rh", "Rh", "Rh", "Rh", "Rh", "Rh", "Rh", "Rh", "Rh", "Rh", "Rh", "Rh", "Rh", "Rh", "Rh", "Rh", "Rh", "Rh", "Rh", "Rh", "Rh", "Rh", "Rh", "Rh", "Rh", "Rh"], "cell": [[11.3991, 0.0, 0.0], [0.0, 11.3991, 0.0], [0.0, 0.0, 11.3991]], "positions": [[-0.0, -0.0, -0.0], [-0.0, 1.89985, 1.89985], [1.89985, -0.0, 1.89985], [1.89985, 1.89985, -0.0], [-0.0, -0.0, 3.7997], [-0.0, 1.89985, 5.69955], [1.89985, -0.0, 5.69955], [1.89985, 1.89985, 3.7997], [-0.0, -0.0, 7.5994], [-0.0, 1.89985, 9.49925], [1.89985, -0.0, 9.49925], [1.89985, 1.89985, 7.5994], [-0.0, 3.7997, -0.0], [-0.0, 5.69955, 1.89985], [1.89985, 3.7997, 1.89985], [1.89985, 5.69955, -0.0], [-0.0, 3.7997, 3.7997], [-0.0, 5.69955, 5.69955], [1.89985, 3.7997, 5.69955], [1.89985, 5.69955, 3.7997], [-0.0, 3.7997, 7.5994], [-0.0, 5.69955, 9.49925], [1.89985, 3.7997, 9.49925], [1.89985, 5.69955, 7.5994], [-0.0, 7.5994, -0.0], [-0.0, 9.49925, 1.89985], [1.89985, 7.5994, 1.89985], [1.89985, 9.49925, -0.0], [-0.0, 7.5994, 3.7997], [-0.0, 9.49925, 5.69955], [1.89985, 7.5994, 5.69955], [1.89985, 9.49925, 3.7997], [-0.0, 7.5994, 7.5994], [-0.0, 9.49925, 9.49925], [1.89985, 7.5994, 9.49925], [1.89985, 9.49925, 7.5994], [3.7997, -0.0, -0.0], [3.7997, 1.89985, 1.89985], [5.69955, -0.0, 1.89985], [5.69955, 1.89985, -0.0], [3.7997, -0.0, 3.7997], [3.7997, 1.89985, 5.69955], [5.69955, -0.0, 5.69955], [5.69955, 1.89985, 3.7997], [3.7997, -0.0, 7.5994], [3.7997, 1.89985, 9.49925], [5.69955, -0.0, 9.49925], [5.69955, 1.89985, 7.5994], [3.7997, 3.7997, -0.0], [3.7997, 5.69955, 1.89985], [5.69955, 3.7997, 1.89985], [5.69955, 5.69955, -0.0], [3.7997, 3.7997, 3.7997], [3.7997, 5.69955, 5.69955], [5.69955, 3.7997, 5.69955], [5.69955, 5.69955, 3.7997], [3.7997, 3.7997, 7.5994], [3.7997, 5.69955, 9.49925], [5.69955, 3.7997, 9.49925], [5.69955, 5.69955, 7.5994], [3.7997, 7.5994, -0.0], [3.7997, 9.49925, 1.89985], [5.69955, 7.5994, 1.89985], [5.69955, 9.49925, -0.0], [3.7997, 7.5994, 3.7997], [3.7997, 9.49925, 5.69955], [5.69955, 7.5994, 5.69955], [5.69955, 9.49925, 3.7997], [3.7997, 7.5994, 7.5994], [3.7997, 9.49925, 9.49925], [5.69955, 7.5994, 9.49925], [5.69955, 9.49925, 7.5994], [7.5994, -0.0, -0.0], [7.5994, 1.89985, 1.89985], [9.49925, -0.0, 1.89985], [9.49925, 1.89985, -0.0], [7.5994, -0.0, 3.7997], [7.5994, 1.89985, 5.69955], [9.49925, -0.0, 5.69955], [9.49925, 1.89985, 3.7997], [7.5994, -0.0, 7.5994], [7.5994, 1.89985, 9.49925], [9.49925, -0.0, 9.49925], [9.49925, 1.89985, 7.5994], [7.5994, 3.7997, -0.0], [7.5994, 5.69955, 1.89985], [9.49925, 3.7997, 1.89985], [9.49925, 5.69955, -0.0], [7.5994, 3.7997, 3.7997], [7.5994, 5.69955, 5.69955], [9.49925, 3.7997, 5.69955], [9.49925, 5.69955, 3.7997], [7.5994, 3.7997, 7.5994], [7.5994, 5.69955, 9.49925], [9.49925, 3.7997, 9.49925], [9.49925, 5.69955, 7.5994], [7.5994, 7.5994, -0.0], [7.5994, 9.49925, 1.89985], [9.49925, 7.5994, 1.89985], [9.49925, 9.49925, -0.0], [7.5994, 7.5994, 3.7997], [7.5994, 9.49925, 5.69955], [9.49925, 7.5994, 5.69955], [9.49925, 9.49925, 3.7997], [7.5994, 7.5994, 7.5994], [7.5994, 9.49925, 9.49925], [9.49925, 7.5994, 9.49925], [9.49925, 9.49925, 7.5994]]}}, {"cell": "grain with one In", "site": "in place of one Rh, 12 neighbours at 2.74 Å and the next at 3.79", "energy_from_the_grain_eV": 0.0, "k_mesh": [6, 6, 6], "energy_eV": -692046.3731535431, "stress_GPa": [[-1.248, -0.0, -0.0], [-0.0, -1.248, -0.0], [-0.0, -0.0, -1.248]], "total_site_moment_bohr_magnetons": 0.0, "start_made_by": "relaxation in the learned potential PET-OMat", "start_angstrom": {"symbols": ["In", "Rh", "Rh", "Rh", "Rh", "Rh", "Rh", "Rh", "Rh", "Rh", "Rh", "Rh", "Rh", "Rh", "Rh", "Rh", "Rh", "Rh", "Rh", "Rh", "Rh", "Rh", "Rh", "Rh", "Rh", "Rh", "Rh", "Rh", "Rh", "Rh", "Rh", "Rh", "Rh", "Rh", "Rh", "Rh", "Rh", "Rh", "Rh", "Rh", "Rh", "Rh", "Rh", "Rh", "Rh", "Rh", "Rh", "Rh", "Rh", "Rh", "Rh", "Rh", "Rh", "Rh", "Rh", "Rh", "Rh", "Rh", "Rh", "Rh", "Rh", "Rh", "Rh", "Rh", "Rh", "Rh", "Rh", "Rh", "Rh", "Rh", "Rh", "Rh", "Rh", "Rh", "Rh", "Rh", "Rh", "Rh", "Rh", "Rh", "Rh", "Rh", "Rh", "Rh", "Rh", "Rh", "Rh", "Rh", "Rh", "Rh", "Rh", "Rh", "Rh", "Rh", "Rh", "Rh", "Rh", "Rh", "Rh", "Rh", "Rh", "Rh", "Rh", "Rh", "Rh", "Rh", "Rh", "Rh"], "cell": [[11.3991, 0.0, 0.0], [0.0, 11.3991, 0.0], [0.0, 0.0, 11.3991]], "positions": [[0.001141, 0.002503, 0.005775], [0.001141, 1.939968, 1.94324], [1.938606, 0.002503, 1.94324], [1.938606, 1.939968, 0.005775], [0.001141, 0.002503, 3.798623], [0.001141, 1.903365, 5.705325], [1.902003, 0.002503, 5.705325], [1.904376, 1.905738, 3.810623], [0.001141, 0.002503, 7.612027], [0.001141, 1.939968, 9.46741], [1.938606, 0.002503, 9.46741], [1.904376, 1.905738, 7.600027], [0.001141, 3.795351, 0.005775], [0.001141, 5.702053, 1.906637], [1.904376, 3.807352, 1.90901], [1.902003, 5.702053, 0.005775], [0.001141, 3.816348, 3.81962], [0.001141, 5.702053, 5.705325], [1.905456, 3.803878, 5.705325], [1.905456, 5.702053, 3.80715], [0.001141, 3.816348, 7.59103], [0.001141, 5.702053, 9.504013], [1.904376, 3.807352, 9.501641], [1.905456, 5.702053, 7.603501], [0.001141, 7.608755, 0.005775], [0.001141, 9.464138, 1.94324], [1.904376, 7.596755, 1.90901], [1.938606, 9.464138, 0.005775], [0.001141, 7.587758, 3.81962], [0.001141, 9.500742, 5.705325], [1.905456, 7.600229, 5.705325], [1.904376, 9.498369, 3.810623], [0.001141, 7.587758, 7.59103], [0.001141, 9.464138, 9.46741], [1.904376, 7.596755, 9.501641], [1.904376, 9.498369, 7.600027], [3.79399, 0.002503, 0.005775], [3.80599, 1.905738, 1.90901], [5.700691, 0.002503, 1.906637], [5.700691, 1.903365, 0.005775], [3.814987, 0.002503, 3.81962], [3.802516, 1.906818, 5.705325], [5.700691, 0.002503, 5.705325], [5.700691, 1.906818, 3.80715], [3.814987, 0.002503, 7.59103], [3.80599, 1.905738, 9.501641], [5.700691, 0.002503, 9.504013], [5.700691, 1.906818, 7.603501], [3.814987, 3.816348, 0.005775], [3.802516, 5.702053, 1.91009], [5.700691, 3.803878, 1.91009], [5.700691, 5.702053, 0.005775], [3.801929, 3.80329, 3.806562], [3.802963, 5.702053, 5.705325], [5.700691, 3.804325, 5.705325], [5.700691, 5.702053, 3.807597], [3.801929, 3.80329, 7.604088], [3.802516, 5.702053, 9.50056], [5.700691, 3.803878, 9.50056], [5.700691, 5.702053, 7.603054], [3.814987, 7.587758, 0.005775], [3.80599, 9.498369, 1.90901], [5.700691, 7.600229, 1.91009], [5.700691, 9.500742, 0.005775], [3.801929, 7.600816, 3.806562], [3.802516, 9.497289, 5.705325], [5.700691, 7.599782, 5.705325], [5.700691, 9.497289, 3.80715], [3.801929, 7.600816, 7.604088], [3.80599, 9.498369, 9.501641], [5.700691, 7.600229, 9.50056], [5.700691, 9.497289, 7.603501], [7.607393, 0.002503, 0.005775], [7.595393, 1.905738, 1.90901], [9.462777, 0.002503, 1.94324], [9.462777, 1.939968, 0.005775], [7.586396, 0.002503, 3.81962], [7.598867, 1.906818, 5.705325], [9.49938, 0.002503, 5.705325], [9.497007, 1.905738, 3.810623], [7.586396, 0.002503, 7.59103], [7.595393, 1.905738, 9.501641], [9.462777, 0.002503, 9.46741], [9.497007, 1.905738, 7.600027], [7.586396, 3.816348, 0.005775], [7.598867, 5.702053, 1.91009], [9.497007, 3.807352, 1.90901], [9.49938, 5.702053, 0.005775], [7.599454, 3.80329, 3.806562], [7.59842, 5.702053, 5.705325], [9.495927, 3.803878, 5.705325], [9.495927, 5.702053, 3.80715], [7.599454, 3.80329, 7.604088], [7.598867, 5.702053, 9.50056], [9.497007, 3.807352, 9.501641], [9.495927, 5.702053, 7.603501], [7.586396, 7.587758, 0.005775], [7.595393, 9.498369, 1.90901], [9.497007, 7.596755, 1.90901], [9.462777, 9.464138, 0.005775], [7.599454, 7.600816, 3.806562], [7.598867, 9.497289, 5.705325], [9.495927, 7.600229, 5.705325], [9.497007, 9.498369, 3.810623], [7.599454, 7.600816, 7.604088], [7.595393, 9.498369, 9.501641], [9.497007, 7.596755, 9.501641], [9.497007, 9.498369, 7.600027]]}, "relaxed_by_dft_angstrom": {"symbols": ["In", "Rh", "Rh", "Rh", "Rh", "Rh", "Rh", "Rh", "Rh", "Rh", "Rh", "Rh", "Rh", "Rh", "Rh", "Rh", "Rh", "Rh", "Rh", "Rh", "Rh", "Rh", "Rh", "Rh", "Rh", "Rh", "Rh", "Rh", "Rh", "Rh", "Rh", "Rh", "Rh", "Rh", "Rh", "Rh", "Rh", "Rh", "Rh", "Rh", "Rh", "Rh", "Rh", "Rh", "Rh", "Rh", "Rh", "Rh", "Rh", "Rh", "Rh", "Rh", "Rh", "Rh", "Rh", "Rh", "Rh", "Rh", "Rh", "Rh", "Rh", "Rh", "Rh", "Rh", "Rh", "Rh", "Rh", "Rh", "Rh", "Rh", "Rh", "Rh", "Rh", "Rh", "Rh", "Rh", "Rh", "Rh", "Rh", "Rh", "Rh", "Rh", "Rh", "Rh", "Rh", "Rh", "Rh", "Rh", "Rh", "Rh", "Rh", "Rh", "Rh", "Rh", "Rh", "Rh", "Rh", "Rh", "Rh", "Rh", "Rh", "Rh", "Rh", "Rh", "Rh", "Rh", "Rh", "Rh"], "cell": [[11.3991, 0.0, 0.0], [0.0, 11.3991, 0.0], [0.0, 0.0, 11.3991]], "positions": [[0.001141, 0.002503, 0.005775], [0.001141, 1.936852, 1.940124], [1.93549, 0.002503, 1.940124], [1.93549, 1.936852, 0.005775], [0.001141, 0.002503, 3.796272], [0.001141, 1.90209, 5.705325], [1.900728, 0.002503, 5.705325], [1.904198, 1.90556, 3.80986], [0.001141, 0.002503, 7.614378], [0.001141, 1.936852, 9.470526], [1.93549, 0.002503, 9.470526], [1.904198, 1.90556, 7.60079], [0.001141, 3.793, 0.005775], [0.001141, 5.702053, 1.905361], [1.904198, 3.806588, 1.908832], [1.900728, 5.702053, 0.005775], [0.001141, 3.817368, 3.820639], [0.001141, 5.702053, 5.705325], [1.905274, 3.803346, 5.705325], [1.905274, 5.702053, 3.806618], [0.001141, 3.817368, 7.590011], [0.001141, 5.702053, 9.505289], [1.904198, 3.806588, 9.501818], [1.905274, 5.702053, 7.604032], [0.001141, 7.611106, 0.005775], [0.001141, 9.467254, 1.940124], [1.904198, 7.597518, 1.908832], [1.93549, 9.467254, 0.005775], [0.001141, 7.586739, 3.820639], [0.001141, 9.502017, 5.705325], [1.905274, 7.60076, 5.705325], [1.904198, 9.498546, 3.80986], [0.001141, 7.586739, 7.590011], [0.001141, 9.467254, 9.470526], [1.904198, 7.597518, 9.501818], [1.904198, 9.498546, 7.60079], [3.791638, 0.002503, 0.005775], [3.805226, 1.90556, 1.908832], [5.700691, 0.002503, 1.905361], [5.700691, 1.90209, 0.005775], [3.816006, 0.002503, 3.820639], [3.801984, 1.906636, 5.705325], [5.700691, 0.002503, 5.705325], [5.700691, 1.906636, 3.806618], [3.816006, 0.002503, 7.590011], [3.805226, 1.90556, 9.501818], [5.700691, 0.002503, 9.505289], [5.700691, 1.906636, 7.604032], [3.816006, 3.817368, 0.005775], [3.801984, 5.702053, 1.909908], [5.700691, 3.803346, 1.909908], [5.700691, 5.702053, 0.005775], [3.801088, 3.80245, 3.805722], [3.803159, 5.702053, 5.705325], [5.700691, 3.804521, 5.705325], [5.700691, 5.702053, 3.807793], [3.801088, 3.80245, 7.604928], [3.801984, 5.702053, 9.500742], [5.700691, 3.803346, 9.500742], [5.700691, 5.702053, 7.602857], [3.816006, 7.586739, 0.005775], [3.805226, 9.498546, 1.908832], [5.700691, 7.60076, 1.909908], [5.700691, 9.502017, 0.005775], [3.801088, 7.601656, 3.805722], [3.801984, 9.497471, 5.705325], [5.700691, 7.599585, 5.705325], [5.700691, 9.497471, 3.806618], [3.801088, 7.601656, 7.604928], [3.805226, 9.498546, 9.501818], [5.700691, 7.60076, 9.500742], [5.700691, 9.497471, 7.604032], [7.609744, 0.002503, 0.005775], [7.596156, 1.90556, 1.908832], [9.465892, 0.002503, 1.940124], [9.465892, 1.936852, 0.005775], [7.585377, 0.002503, 3.820639], [7.599398, 1.906636, 5.705325], [9.500655, 0.002503, 5.705325], [9.497185, 1.90556, 3.80986], [7.585377, 0.002503, 7.590011], [7.596156, 1.90556, 9.501818], [9.465892, 0.002503, 9.470526], [9.497185, 1.90556, 7.60079], [7.585377, 3.817368, 0.005775], [7.599398, 5.702053, 1.909908], [9.497185, 3.806588, 1.908832], [9.500655, 5.702053, 0.005775], [7.600294, 3.80245, 3.805722], [7.598223, 5.702053, 5.705325], [9.496109, 3.803346, 5.705325], [9.496109, 5.702053, 3.806618], [7.600294, 3.80245, 7.604928], [7.599398, 5.702053, 9.500742], [9.497185, 3.806588, 9.501818], [9.496109, 5.702053, 7.604032], [7.585377, 7.586739, 0.005775], [7.596156, 9.498546, 1.908832], [9.497185, 7.597518, 1.908832], [9.465892, 9.467254, 0.005775], [7.600294, 7.601656, 3.805722], [7.599398, 9.497471, 5.705325], [9.496109, 7.60076, 5.705325], [9.497185, 9.498546, 3.80986], [7.600294, 7.601656, 7.604928], [7.596156, 9.498546, 9.501818], [9.497185, 7.597518, 9.501818], [9.497185, 9.498546, 7.60079]]}}, {"cell": "clean Σ5(210) tilt boundary", "k_mesh": [4, 4, 2], "energy_eV": -564531.9694971903, "stress_GPa": [[2.7026, -0.0021, 0.0071], [-0.0021, 3.1722, 0.1587], [0.0071, 0.1587, -0.5658]], "total_site_moment_bohr_magnetons": 0.0, "start_made_by": "relaxation in the learned potential PET-OMat", "start_angstrom": {"symbols": ["Rh", "Rh", "Rh", "Rh", "Rh", "Rh", "Rh", "Rh", "Rh", "Rh", "Rh", "Rh", "Rh", "Rh", "Rh", "Rh", "Rh", "Rh", "Rh", "Rh", "Rh", "Rh", "Rh", "Rh", "Rh", "Rh", "Rh", "Rh", "Rh", "Rh", "Rh", "Rh", "Rh", "Rh", "Rh", "Rh", "Rh", "Rh", "Rh", "Rh", "Rh", "Rh", "Rh", "Rh", "Rh", "Rh", "Rh", "Rh", "Rh", "Rh", "Rh", "Rh", "Rh", "Rh", "Rh", "Rh", "Rh", "Rh", "Rh", "Rh", "Rh", "Rh", "Rh", "Rh", "Rh", "Rh", "Rh", "Rh", "Rh", "Rh", "Rh", "Rh", "Rh", "Rh", "Rh", "Rh", "Rh", "Rh", "Rh", "Rh", "Rh", "Rh", "Rh", "Rh", "Rh", "Rh", "Rh", "Rh"], "cell": [[7.5994, 0.0, 0.0], [0.0, 8.496387, -0.0], [1.89985, 0.849639, 19.427952]], "positions": [[7.596911, 0.836506, 15.005157], [1.896369, 2.531126, 16.192965], [7.596736, 4.255372, 16.850908], [7.596202, 1.684321, 17.705224], [1.896916, 3.423591, 18.623136], [9.496201, 0.852896, 19.439225], [1.896686, 1.680757, 0.827361], [3.796801, 3.420027, 1.745274], [3.796267, 0.848975, 2.59959], [1.897233, 2.573221, 3.257532], [1.896242, 8.516035, 4.44534], [1.897138, 2.530826, 13.818688], [3.796963, 4.25387, 13.189652], [7.596602, 1.695828, 12.287103], [1.897002, 3.428411, 11.379844], [1.896753, 0.853775, 10.612865], [7.596351, 2.552174, 9.725249], [1.896849, 4.250572, 8.837632], [1.896601, 1.675936, 8.070653], [3.7964, 3.408519, 7.163394], [7.59604, 0.850477, 6.260846], [1.896464, 2.573521, 5.631809], [1.897361, 5.0847, 15.005157], [3.796219, 6.77932, 16.192965], [1.897186, 8.503566, 16.850908], [1.896652, 5.932514, 17.705224], [3.796766, 7.671784, 18.623136], [3.796651, 5.10109, 19.439225], [3.796536, 5.928951, 0.827361], [5.696651, 7.668221, 1.745274], [5.696117, 5.097169, 2.59959], [3.797083, 6.821415, 3.257532], [3.796092, 4.267841, 4.44534], [3.796988, 6.77902, 13.818688], [5.696813, 8.502064, 13.189652], [1.897052, 5.944022, 12.287103], [3.796852, 7.676605, 11.379844], [3.796603, 5.101969, 10.612865], [1.896801, 6.800368, 9.725249], [3.796699, 8.498766, 8.837632], [3.796451, 5.92413, 8.070653], [5.69625, 7.656713, 7.163394], [1.89649, 5.098671, 6.260846], [3.796314, 6.821715, 5.631809], [3.797211, 0.836506, 15.005157], [5.696069, 2.531126, 16.192965], [3.797036, 4.255372, 16.850908], [3.796502, 1.684321, 17.705224], [5.696616, 3.423591, 18.623136], [5.696501, 0.852896, 19.439225], [5.696386, 1.680757, 0.827361], [7.596501, 3.420027, 1.745274], [7.595967, 0.848975, 2.59959], [5.696933, 2.573221, 3.257532], [5.695942, 8.516035, 4.44534], [5.696838, 2.530826, 13.818688], [7.596663, 4.25387, 13.189652], [3.796902, 1.695828, 12.287103], [5.696702, 3.428411, 11.379844], [5.696453, 0.853775, 10.612865], [3.796651, 2.552174, 9.725249], [5.696549, 4.250572, 8.837632], [5.696301, 1.675936, 8.070653], [7.5961, 3.408519, 7.163394], [3.79634, 0.850477, 6.260846], [5.696164, 2.573521, 5.631809], [5.697061, 5.0847, 15.005157], [7.595919, 6.77932, 16.192965], [5.696886, 8.503566, 16.850908], [5.696352, 5.932514, 17.705224], [7.596466, 7.671784, 18.623136], [7.596351, 5.10109, 19.439225], [7.596236, 5.928951, 0.827361], [1.896951, 7.668221, 1.745274], [1.896417, 5.097169, 2.59959], [7.596783, 6.821415, 3.257532], [7.595792, 4.267841, 4.44534], [7.596688, 6.77902, 13.818688], [1.897113, 8.502064, 13.189652], [5.696752, 5.944022, 12.287103], [7.596552, 7.676605, 11.379844], [7.596303, 5.101969, 10.612865], [5.696501, 6.800368, 9.725249], [7.596399, 8.498766, 8.837632], [7.596151, 5.92413, 8.070653], [1.89655, 7.656713, 7.163394], [5.69619, 5.098671, 6.260846], [7.596014, 6.821715, 5.631809]]}, "relaxed_by_dft_angstrom": {"symbols": ["Rh", "Rh", "Rh", "Rh", "Rh", "Rh", "Rh", "Rh", "Rh", "Rh", "Rh", "Rh", "Rh", "Rh", "Rh", "Rh", "Rh", "Rh", "Rh", "Rh", "Rh", "Rh", "Rh", "Rh", "Rh", "Rh", "Rh", "Rh", "Rh", "Rh", "Rh", "Rh", "Rh", "Rh", "Rh", "Rh", "Rh", "Rh", "Rh", "Rh", "Rh", "Rh", "Rh", "Rh", "Rh", "Rh", "Rh", "Rh", "Rh", "Rh", "Rh", "Rh", "Rh", "Rh", "Rh", "Rh", "Rh", "Rh", "Rh", "Rh", "Rh", "Rh", "Rh", "Rh", "Rh", "Rh", "Rh", "Rh", "Rh", "Rh", "Rh", "Rh", "Rh", "Rh", "Rh", "Rh", "Rh", "Rh", "Rh", "Rh", "Rh", "Rh", "Rh", "Rh", "Rh", "Rh", "Rh", "Rh"], "cell": [[7.5994, 0.0, 0.0], [0.0, 8.496387, 0.0], [1.89985, 0.849639, 19.427952]], "positions": [[7.595962, 0.841296, 15.005958], [1.896758, 2.525566, 16.189626], [7.596158, 4.248913, 16.848943], [7.596286, 1.689015, 17.716174], [1.896842, 3.413995, 18.619415], [9.496201, 0.852897, 19.439225], [1.896761, 1.690352, 0.831082], [3.796716, 3.415333, 1.734323], [3.796845, 0.855435, 2.601555], [1.896845, 2.578782, 3.260871], [1.89719, 8.511245, 4.444539], [1.896626, 2.529513, 13.820144], [3.796508, 4.249525, 13.188499], [7.596105, 1.703137, 12.272318], [1.896562, 3.425291, 11.381947], [1.896592, 0.853884, 10.609467], [7.596351, 2.552174, 9.725249], [1.89701, 4.250464, 8.84103], [1.89704, 1.679057, 8.068551], [3.796898, 3.40121, 7.178179], [7.596494, 0.854823, 6.261998], [1.896976, 2.574835, 5.630353], [1.896412, 5.08949, 15.005958], [3.796608, 6.773759, 16.189626], [1.896608, 8.497106, 16.848943], [1.896736, 5.937208, 17.716174], [3.796692, 7.662189, 18.619415], [3.796651, 5.10109, 19.439225], [3.796611, 5.938546, 0.831082], [5.696566, 7.663527, 1.734323], [5.696695, 5.103628, 2.601555], [3.796695, 6.826975, 3.260871], [3.79704, 4.263051, 4.444539], [3.796476, 6.777706, 13.820144], [5.696358, 8.497718, 13.188499], [1.896555, 5.951331, 12.272318], [3.796412, 7.673484, 11.381947], [3.796442, 5.102077, 10.609467], [1.896801, 6.800367, 9.725249], [3.79686, 8.498657, 8.84103], [3.79689, 5.92725, 8.068551], [5.696748, 7.649404, 7.178179], [1.896944, 5.103017, 6.261998], [3.796826, 6.823028, 5.630353], [3.796262, 0.841296, 15.005958], [5.696458, 2.525566, 16.189626], [3.796458, 4.248913, 16.848943], [3.796586, 1.689015, 17.716174], [5.696542, 3.413995, 18.619415], [5.696501, 0.852897, 19.439225], [5.696461, 1.690352, 0.831082], [7.596416, 3.415333, 1.734323], [7.596545, 0.855435, 2.601555], [5.696545, 2.578782, 3.260871], [5.69689, 8.511245, 4.444539], [5.696326, 2.529513, 13.820144], [7.596208, 4.249525, 13.188499], [3.796405, 1.703137, 12.272318], [5.696262, 3.425291, 11.381947], [5.696292, 0.853884, 10.609467], [3.796651, 2.552174, 9.725249], [5.69671, 4.250464, 8.84103], [5.69674, 1.679057, 8.068551], [7.596598, 3.40121, 7.178179], [3.796794, 0.854823, 6.261998], [5.696676, 2.574835, 5.630353], [5.696112, 5.08949, 15.005958], [7.596308, 6.773759, 16.189626], [5.696308, 8.497106, 16.848943], [5.696436, 5.937208, 17.716174], [7.596392, 7.662189, 18.619415], [7.596351, 5.10109, 19.439225], [7.596311, 5.938546, 0.831082], [1.896866, 7.663527, 1.734323], [1.896995, 5.103628, 2.601555], [7.596395, 6.826975, 3.260871], [7.59674, 4.263051, 4.444539], [7.596176, 6.777706, 13.820144], [1.896658, 8.497718, 13.188499], [5.696255, 5.951331, 12.272318], [7.596112, 7.673484, 11.381947], [7.596142, 5.102077, 10.609467], [5.696501, 6.800367, 9.725249], [7.59656, 8.498657, 8.84103], [7.59659, 5.92725, 8.068551], [1.897048, 7.649404, 7.178179], [5.696644, 5.103017, 6.261998], [7.596526, 6.823028, 5.630353]]}}, {"cell": "Σ5(210) tilt boundary with one In", "site": "in place of one Rh, 0.0 Å from site 2, 12 neighbours at 2.82–2.88 Å and the next at 3.80", "energy_from_the_grain_eV": -0.78, "k_mesh": [4, 4, 2], "energy_eV": -563729.7938925674, "stress_GPa": [[1.5868, -0.0013, 0.008], [-0.0013, 2.0342, 0.0964], [0.008, 0.0964, -1.9028]], "total_site_moment_bohr_magnetons": 0.0, "start_made_by": "relaxation in the learned potential PET-OMat", "start_angstrom": {"symbols": ["Rh", "Rh", "Rh", "Rh", "Rh", "Rh", "Rh", "Rh", "Rh", "Rh", "Rh", "Rh", "Rh", "Rh", "Rh", "Rh", "Rh", "Rh", "Rh", "Rh", "Rh", "Rh", "In", "Rh", "Rh", "Rh", "Rh", "Rh", "Rh", "Rh", "Rh", "Rh", "Rh", "Rh", "Rh", "Rh", "Rh", "Rh", "Rh", "Rh", "Rh", "Rh", "Rh", "Rh", "Rh", "Rh", "Rh", "Rh", "Rh", "Rh", "Rh", "Rh", "Rh", "Rh", "Rh", "Rh", "Rh", "Rh", "Rh", "Rh", "Rh", "Rh", "Rh", "Rh", "Rh", "Rh", "Rh", "Rh", "Rh", "Rh", "Rh", "Rh", "Rh", "Rh", "Rh", "Rh", "Rh", "Rh", "Rh", "Rh", "Rh", "Rh", "Rh", "Rh", "Rh", "Rh", "Rh", "Rh"], "cell": [[7.5994, 0.0, 0.0], [0.0, 8.496387, 0.0], [1.89985, 0.849639, 19.427952]], "positions": [[7.583051, 0.849092, 15.011391], [1.897938, 2.493032, 16.201843], [7.576992, 4.235643, 16.920624], [7.596369, 1.683769, 17.729778], [1.89818, 3.420567, 18.625216], [9.497949, 0.856451, 19.454733], [1.898723, 1.696017, 0.843419], [3.798204, 3.423223, 1.758706], [3.798197, 0.863333, 2.625332], [1.89519, 2.582191, 3.270306], [1.896531, 8.515372, 4.455523], [1.895111, 2.492371, 13.814485], [3.817495, 4.233146, 13.127572], [7.592286, 1.69389, 12.270029], [1.895294, 3.430074, 11.389162], [1.895393, 0.855249, 10.606802], [7.594116, 2.554985, 9.723815], [1.895824, 4.252156, 8.841088], [1.895615, 1.683156, 8.068766], [3.794703, 3.40381, 7.177924], [7.593943, 0.859275, 6.262221], [1.895331, 2.577706, 5.635311], [1.897033, 5.089461, 15.013309], [3.843898, 6.79859, 16.199228], [1.89798, 8.473486, 16.870664], [1.898047, 5.970686, 17.748892], [3.797902, 7.664422, 18.644756], [3.79519, 5.108696, 19.469072], [3.798018, 5.942469, 0.850758], [5.697615, 7.672584, 1.754564], [5.697635, 5.109837, 2.625238], [3.798555, 6.83331, 3.271477], [3.79583, 4.265301, 4.456609], [3.840813, 6.795564, 13.818628], [5.695645, 8.51506, 13.154264], [1.895458, 5.981589, 12.250387], [3.794231, 7.673965, 11.368706], [3.791263, 5.106407, 10.592953], [1.895451, 6.810525, 9.705653], [3.796625, 8.504352, 8.833483], [3.795922, 5.929937, 8.061571], [5.696231, 7.652337, 7.17575], [1.895869, 5.106653, 6.26384], [3.794542, 6.827626, 5.633273], [3.807895, 0.847834, 15.01152], [5.697439, 2.528753, 16.19774], [3.817776, 4.235807, 16.921086], [3.799841, 1.68391, 17.73008], [5.698204, 3.405795, 18.654025], [5.697951, 0.857459, 19.473764], [5.697403, 1.695917, 0.842888], [7.598188, 3.419079, 1.747293], [7.598243, 0.862812, 2.61406], [5.701342, 2.581862, 3.269407], [5.69687, 8.51538, 4.452004], [5.695011, 2.528988, 13.822711], [7.57237, 4.233342, 13.129134], [3.798604, 1.693808, 12.270043], [5.694992, 3.414641, 11.357813], [5.694938, 0.854069, 10.589169], [3.795821, 2.554911, 9.723883], [5.695282, 4.254685, 8.831762], [5.695221, 1.682235, 8.06109], [7.596982, 3.403899, 7.178383], [3.797184, 0.859615, 6.26225], [5.695492, 2.581292, 5.633122], [5.694659, 5.091593, 15.010637], [7.551937, 6.798487, 16.198332], [5.697807, 8.516642, 16.898372], [5.698119, 5.935419, 17.751328], [7.598278, 7.664186, 18.644191], [7.601002, 5.108792, 19.469028], [7.597624, 5.949847, 0.861195], [1.898991, 7.672313, 1.754845], [1.8991, 5.110054, 2.625111], [7.597668, 6.835575, 3.270223], [7.597193, 4.264365, 4.455338], [7.54956, 6.795153, 13.818428], [1.895383, 8.470242, 13.183322], [5.695255, 5.947109, 12.246833], [7.595691, 7.673861, 11.36856], [7.598545, 5.106173, 10.593224], [5.694877, 6.802174, 9.71727], [7.594178, 8.504275, 8.83369], [7.594691, 5.929423, 8.062757], [1.895761, 7.653431, 7.179014], [5.695747, 5.108048, 6.262413], [7.596122, 6.826834, 5.632546]]}, "relaxed_by_dft_angstrom": {"symbols": ["Rh", "Rh", "Rh", "Rh", "Rh", "Rh", "Rh", "Rh", "Rh", "Rh", "Rh", "Rh", "Rh", "Rh", "Rh", "Rh", "Rh", "Rh", "Rh", "Rh", "Rh", "Rh", "In", "Rh", "Rh", "Rh", "Rh", "Rh", "Rh", "Rh", "Rh", "Rh", "Rh", "Rh", "Rh", "Rh", "Rh", "Rh", "Rh", "Rh", "Rh", "Rh", "Rh", "Rh", "Rh", "Rh", "Rh", "Rh", "Rh", "Rh", "Rh", "Rh", "Rh", "Rh", "Rh", "Rh", "Rh", "Rh", "Rh", "Rh", "Rh", "Rh", "Rh", "Rh", "Rh", "Rh", "Rh", "Rh", "Rh", "Rh", "Rh", "Rh", "Rh", "Rh", "Rh", "Rh", "Rh", "Rh", "Rh", "Rh", "Rh", "Rh", "Rh", "Rh", "Rh", "Rh", "Rh", "Rh"], "cell": [[7.5994, 0.0, 0.0], [0.0, 8.496387, 0.0], [1.89985, 0.849639, 19.427952]], "positions": [[7.588447, 0.849752, 15.010759], [1.897587, 2.496529, 16.202893], [7.568988, 4.23725, 16.92621], [7.594908, 1.684235, 17.727932], [1.897634, 3.424932, 18.624699], [9.497003, 0.855829, 19.457968], [1.8962, 1.693649, 0.842175], [3.797911, 3.425, 1.758567], [3.797479, 0.863851, 2.625291], [1.895283, 2.581414, 3.26996], [1.89635, 8.517228, 4.454731], [1.896273, 2.488957, 13.81407], [3.825332, 4.233763, 13.125109], [7.591246, 1.692867, 12.271656], [1.895965, 3.432212, 11.389564], [1.895739, 0.853504, 10.604416], [7.596952, 2.553558, 9.725262], [1.896457, 4.252164, 8.840111], [1.896448, 1.683039, 8.067891], [3.793326, 3.404522, 7.177983], [7.593441, 0.860144, 6.259609], [1.895751, 2.579011, 5.634821], [1.896926, 5.071484, 15.010263], [3.844002, 6.800947, 16.201987], [1.897372, 8.475278, 16.870101], [1.897561, 5.966053, 17.73023], [3.795343, 7.667817, 18.64547], [3.793398, 5.108817, 19.469883], [3.797763, 5.941, 0.84902], [5.69721, 7.672562, 1.756097], [5.697353, 5.109933, 2.627795], [3.797524, 6.833091, 3.272018], [3.795275, 4.266064, 4.45652], [3.842688, 6.801467, 13.820496], [5.69588, 8.514721, 13.159504], [1.896077, 5.973679, 12.27112], [3.793626, 7.674437, 11.367179], [3.791013, 5.106603, 10.593873], [1.896144, 6.807228, 9.706547], [3.796987, 8.503681, 8.831029], [3.796958, 5.93096, 8.060925], [5.696218, 7.653281, 7.175174], [1.896456, 5.10644, 6.260621], [3.79504, 6.828954, 5.633879], [3.804154, 0.849535, 15.010337], [5.697395, 2.527273, 16.197184], [3.82504, 4.237383, 16.926253], [3.799672, 1.684058, 17.727955], [5.697157, 3.409166, 18.655808], [5.69732, 0.855323, 19.471116], [5.698392, 1.693507, 0.841308], [7.596645, 3.418282, 1.748379], [7.597408, 0.861339, 2.616796], [5.70029, 2.579068, 3.27011], [5.697169, 8.516176, 4.453434], [5.695232, 2.527495, 13.823902], [7.566395, 4.233838, 13.125335], [3.800122, 1.692649, 12.271562], [5.695499, 3.415295, 11.355541], [5.69572, 0.852581, 10.589667], [3.794486, 2.553358, 9.725592], [5.695401, 4.256617, 8.83019], [5.695707, 1.682198, 8.061574], [7.598315, 3.405101, 7.178466], [3.798456, 0.859831, 6.25881], [5.695901, 2.584514, 5.634212], [5.696178, 5.095235, 15.01036], [7.55092, 6.801325, 16.201806], [5.697193, 8.516324, 16.890751], [5.69733, 5.936135, 17.753258], [7.599212, 7.66787, 18.645727], [7.601249, 5.109083, 19.470023], [7.596851, 5.945901, 0.859491], [1.897907, 7.672376, 1.755618], [1.897758, 5.110218, 2.624333], [7.597739, 6.832907, 3.271913], [7.597829, 4.266258, 4.455625], [7.548561, 6.801089, 13.820414], [1.89607, 8.469037, 13.177875], [5.695442, 5.944616, 12.250075], [7.597697, 7.674663, 11.367491], [7.600076, 5.106826, 10.593635], [5.695591, 6.799233, 9.720335], [7.5948, 8.5036, 8.831683], [7.594672, 5.929479, 8.062899], [1.89562, 7.655703, 7.176261], [5.6954, 5.107862, 6.258521], [7.595924, 6.829222, 5.633972]]}}, {"cell": "Σ5(210) tilt boundary with one In", "site": "in place of one Rh, 0.3 Å from site 3, 11 neighbours at 2.69–2.97 Å and the next at 3.43", "energy_from_the_grain_eV": -0.547, "k_mesh": [4, 4, 2], "energy_eV": -563729.5691198253, "stress_GPa": [[1.5848, -0.0014, 0.0022], [-0.0014, 2.0569, 0.0804], [0.0022, 0.0804, -1.5236]], "total_site_moment_bohr_magnetons": 0.0, "start_made_by": "relaxation in the learned potential PET-OMat", "start_angstrom": {"symbols": ["Rh", "Rh", "Rh", "Rh", "Rh", "Rh", "Rh", "Rh", "Rh", "Rh", "Rh", "Rh", "Rh", "Rh", "Rh", "Rh", "Rh", "Rh", "Rh", "Rh", "Rh", "Rh", "Rh", "Rh", "Rh", "Rh", "Rh", "Rh", "Rh", "Rh", "Rh", "Rh", "Rh", "Rh", "Rh", "Rh", "Rh", "Rh", "Rh", "Rh", "Rh", "Rh", "Rh", "Rh", "Rh", "Rh", "Rh", "Rh", "Rh", "Rh", "Rh", "Rh", "Rh", "Rh", "Rh", "Rh", "In", "Rh", "Rh", "Rh", "Rh", "Rh", "Rh", "Rh", "Rh", "Rh", "Rh", "Rh", "Rh", "Rh", "Rh", "Rh", "Rh", "Rh", "Rh", "Rh", "Rh", "Rh", "Rh", "Rh", "Rh", "Rh", "Rh", "Rh", "Rh", "Rh", "Rh", "Rh"], "cell": [[7.5994, 0.0, 0.0], [0.0, 8.496387, 0.0], [1.89985, 0.849639, 19.427952]], "positions": [[7.596484, 0.895226, 15.012033], [1.894926, 2.584263, 16.193392], [7.596166, 4.283064, 16.867369], [7.596981, 1.732796, 17.724936], [1.893771, 3.451483, 18.638235], [9.495834, 0.893165, 19.44542], [1.897333, 1.728525, 0.841006], [3.797869, 3.453075, 1.747158], [3.797921, 0.891485, 2.609729], [1.896923, 2.618794, 3.263004], [1.896238, 8.517169, 4.439622], [1.99192, 2.441529, 13.826384], [3.795377, 4.227523, 13.167681], [7.595661, 1.650972, 12.276472], [1.897863, 3.387371, 11.374996], [1.890101, 0.81159, 10.597321], [7.595561, 2.522412, 9.72888], [1.89615, 4.223156, 8.837296], [1.900441, 1.654094, 8.069347], [3.796816, 3.378607, 7.16714], [7.596293, 0.833599, 6.261411], [1.894708, 2.544345, 5.628024], [2.007058, 5.141629, 15.074571], [3.796901, 6.834589, 16.21401], [1.89281, 8.54032, 16.860445], [1.894585, 5.976865, 17.738021], [3.797284, 7.705269, 18.63846], [3.797451, 5.141072, 19.461431], [3.796188, 5.978681, 0.84507], [5.697932, 7.698026, 1.735116], [5.69769, 5.14034, 2.611915], [3.798336, 6.872799, 3.262386], [3.796427, 4.268386, 4.437742], [3.796105, 6.740867, 13.809561], [5.680009, 8.466856, 13.173098], [1.888078, 5.938053, 12.260263], [3.795762, 7.64208, 11.371025], [3.796217, 5.071378, 10.605169], [1.893411, 6.765616, 9.712688], [3.796382, 8.467722, 8.830416], [3.796291, 5.898198, 8.066698], [5.693847, 7.625868, 7.169062], [1.898562, 5.079942, 6.255291], [3.796474, 6.790588, 5.625598], [3.795676, 0.784444, 15.017873], [5.698591, 2.583741, 16.193058], [3.79713, 4.281186, 16.908203], [3.797079, 1.725888, 17.724398], [5.700885, 3.45154, 18.637952], [5.698062, 0.893338, 19.445321], [5.697045, 1.726905, 0.844353], [7.596619, 3.453386, 1.747131], [7.596562, 0.891022, 2.609856], [5.697033, 2.619537, 3.263989], [5.696971, 8.516118, 4.439047], [5.600873, 2.442245, 13.826545], [7.596315, 4.192081, 13.471481], [3.796161, 1.669949, 12.209549], [5.692897, 3.387037, 11.374553], [5.701553, 0.81138, 10.597101], [3.796033, 2.523568, 9.703242], [5.696745, 4.223357, 8.836925], [5.692158, 1.654059, 8.069438], [7.596554, 3.375255, 7.178903], [3.796212, 0.832533, 6.256639], [5.698354, 2.54382, 5.628548], [5.584031, 5.14198, 15.07266], [7.597143, 6.789607, 16.192657], [5.701103, 8.540151, 16.861071], [5.700185, 5.977155, 17.738087], [7.596597, 7.701494, 18.62218], [7.596802, 5.143783, 19.456323], [7.597777, 5.97776, 0.8436], [1.896844, 7.702923, 1.744669], [1.897142, 5.141073, 2.614944], [7.59537, 6.872044, 3.264616], [7.596286, 4.267033, 4.442007], [7.595736, 6.873451, 13.838043], [1.912198, 8.467154, 13.172979], [5.704217, 5.937605, 12.260467], [7.595201, 7.622694, 11.361309], [7.595481, 5.065969, 10.600333], [5.698584, 6.765661, 9.712558], [7.59604, 8.469132, 8.823638], [7.596097, 5.90139, 8.05144], [1.899689, 7.625502, 7.169489], [5.694139, 5.079775, 6.254951], [7.596148, 6.792345, 5.629973]]}, "relaxed_by_dft_angstrom": {"symbols": ["Rh", "Rh", "Rh", "Rh", "Rh", "Rh", "Rh", "Rh", "Rh", "Rh", "Rh", "Rh", "Rh", "Rh", "Rh", "Rh", "Rh", "Rh", "Rh", "Rh", "Rh", "Rh", "Rh", "Rh", "Rh", "Rh", "Rh", "Rh", "Rh", "Rh", "Rh", "Rh", "Rh", "Rh", "Rh", "Rh", "Rh", "Rh", "Rh", "Rh", "Rh", "Rh", "Rh", "Rh", "Rh", "Rh", "Rh", "Rh", "Rh", "Rh", "Rh", "Rh", "Rh", "Rh", "Rh", "Rh", "In", "Rh", "Rh", "Rh", "Rh", "Rh", "Rh", "Rh", "Rh", "Rh", "Rh", "Rh", "Rh", "Rh", "Rh", "Rh", "Rh", "Rh", "Rh", "Rh", "Rh", "Rh", "Rh", "Rh", "Rh", "Rh", "Rh", "Rh", "Rh", "Rh", "Rh", "Rh"], "cell": [[7.5994, 0.0, 0.0], [0.0, 8.496387, 0.0], [1.89985, 0.849639, 19.427952]], "positions": [[7.596499, 0.900973, 15.016382], [1.88867, 2.585029, 16.19528], [7.596431, 4.292518, 16.873255], [7.59639, 1.737747, 17.729305], [1.894683, 3.456032, 18.637953], [9.496033, 0.895072, 19.444158], [1.896863, 1.729278, 0.841812], [3.79614, 3.457885, 1.747831], [3.798188, 0.894275, 2.609205], [1.895721, 2.623838, 3.262948], [1.897147, 8.517828, 4.438396], [1.991658, 2.437644, 13.825373], [3.796425, 4.226874, 13.174544], [7.595939, 1.647053, 12.276865], [1.897951, 3.385165, 11.373574], [1.890126, 0.808239, 10.598203], [7.595984, 2.518758, 9.729551], [1.895087, 4.218835, 8.839359], [1.900558, 1.649309, 8.070046], [3.79646, 3.378816, 7.165809], [7.596382, 0.830347, 6.260319], [1.895864, 2.539679, 5.627015], [2.007144, 5.135862, 15.075179], [3.796895, 6.840804, 16.212843], [1.88721, 8.540673, 16.857633], [1.897471, 5.979695, 17.735623], [3.797377, 7.710599, 18.635538], [3.797598, 5.14199, 19.45723], [3.795406, 5.981518, 0.84552], [5.697873, 7.702819, 1.739194], [5.69712, 5.143998, 2.612043], [3.796964, 6.87704, 3.262509], [3.796633, 4.270491, 4.436471], [3.796083, 6.745415, 13.811414], [5.681804, 8.465192, 13.177572], [1.891275, 5.931235, 12.268445], [3.796219, 7.646519, 11.370674], [3.796128, 5.071598, 10.606385], [1.894425, 6.762267, 9.713527], [3.796679, 8.461558, 8.827383], [3.796592, 5.891502, 8.073131], [5.693566, 7.624695, 7.167025], [1.897902, 5.0767, 6.255014], [3.796558, 6.784235, 5.625979], [3.796171, 0.787976, 15.022666], [5.705378, 2.585055, 16.195195], [3.797104, 4.282638, 16.894917], [3.797017, 1.728059, 17.718345], [5.699041, 3.455659, 18.638352], [5.697129, 0.895479, 19.444999], [5.696903, 1.729717, 0.843796], [7.597284, 3.458917, 1.745637], [7.595609, 0.895092, 2.608221], [5.698035, 2.62777, 3.263342], [5.696518, 8.516845, 4.438827], [5.60076, 2.43767, 13.825544], [7.596057, 4.20073, 13.449023], [3.796182, 1.664352, 12.215346], [5.694348, 3.385337, 11.373336], [5.702259, 0.808212, 10.598383], [3.79638, 2.520495, 9.700352], [5.697849, 4.219043, 8.838874], [5.692529, 1.649674, 8.070381], [7.596235, 3.372808, 7.17751], [3.796276, 0.828585, 6.251366], [5.697289, 2.537746, 5.627134], [5.585135, 5.135339, 15.074061], [7.596745, 6.800033, 16.196318], [5.706355, 8.54034, 16.858024], [5.696183, 5.979546, 17.735061], [7.596168, 7.705622, 18.625617], [7.595874, 5.146657, 19.456211], [7.59796, 5.979794, 0.84262], [1.895988, 7.707079, 1.74478], [1.896877, 5.144267, 2.615415], [7.596671, 6.877912, 3.264463], [7.596871, 4.270509, 4.439171], [7.595567, 6.869702, 13.841839], [1.910681, 8.465004, 13.177537], [5.70099, 5.931327, 12.26825], [7.595959, 7.616659, 11.362701], [7.596109, 5.059727, 10.604319], [5.698183, 6.762102, 9.71373], [7.595985, 8.463942, 8.823208], [7.596133, 5.898389, 8.048558], [1.899308, 7.624473, 7.167483], [5.695217, 5.076113, 6.25457], [7.59602, 6.787465, 5.627991]]}}, {"cell": "Σ5(210) tilt boundary with one In", "site": "in place of one Rh, 0.3 Å from site 3, 11 neighbours at 2.69–3.01 Å and the next at 3.40", "energy_from_the_grain_eV": -0.488, "k_mesh": [4, 4, 2], "energy_eV": -563729.5105358784, "stress_GPa": [[1.6185, -0.0017, 0.0016], [-0.0017, 1.9999, 0.2095], [0.0016, 0.2095, -1.497]], "total_site_moment_bohr_magnetons": 0.0, "start_made_by": "relaxation in the learned potential PET-OMat", "start_angstrom": {"symbols": ["Rh", "Rh", "Rh", "Rh", "Rh", "Rh", "Rh", "Rh", "Rh", "Rh", "Rh", "Rh", "Rh", "Rh", "Rh", "Rh", "Rh", "Rh", "Rh", "Rh", "Rh", "Rh", "Rh", "Rh", "Rh", "Rh", "Rh", "Rh", "Rh", "Rh", "Rh", "Rh", "Rh", "Rh", "Rh", "Rh", "Rh", "Rh", "Rh", "Rh", "Rh", "Rh", "Rh", "Rh", "Rh", "Rh", "Rh", "Rh", "Rh", "Rh", "Rh", "Rh", "In", "Rh", "Rh", "Rh", "Rh", "Rh", "Rh", "Rh", "Rh", "Rh", "Rh", "Rh", "Rh", "Rh", "Rh", "Rh", "Rh", "Rh", "Rh", "Rh", "Rh", "Rh", "Rh", "Rh", "Rh", "Rh", "Rh", "Rh", "Rh", "Rh", "Rh", "Rh", "Rh", "Rh", "Rh", "Rh"], "cell": [[7.5994, 0.0, 0.0], [0.0, 8.496387, 0.0], [1.89985, 0.849639, 19.427952]], "positions": [[7.594002, 0.850078, 14.993221], [1.897316, 2.584594, 16.186985], [7.590527, 4.29154, 16.850866], [7.59985, 1.733986, 17.712494], [1.897526, 3.464107, 18.626977], [9.496959, 0.902586, 19.42559], [1.897967, 1.74555, 0.823652], [3.79786, 3.471512, 1.672886], [3.79709, 0.896848, 2.575565], [1.992428, 2.689629, 3.268143], [2.005186, 8.463968, 4.515091], [1.896179, 2.490105, 13.820427], [3.795287, 4.218737, 13.196168], [7.596101, 1.670233, 12.278294], [1.895528, 3.390418, 11.391171], [1.895423, 0.817124, 10.620955], [7.595543, 2.517997, 9.736497], [1.894874, 4.212537, 8.849802], [1.892747, 1.644072, 8.086742], [3.796424, 3.369764, 7.185411], [7.595805, 0.825184, 6.27912], [1.894743, 2.518713, 5.633429], [1.895077, 5.096149, 15.000154], [3.799222, 6.827995, 16.179078], [1.897348, 8.541521, 16.818118], [1.897461, 5.983221, 17.695148], [3.792625, 7.718763, 18.608977], [3.793037, 5.161505, 19.423344], [3.797299, 5.990337, 0.817615], [5.710391, 7.701701, 1.72722], [5.680772, 5.156417, 2.578551], [3.797223, 6.886178, 3.248036], [3.796931, 4.332138, 4.447324], [3.797217, 6.736768, 13.817721], [5.695273, 8.467976, 13.194094], [1.896336, 5.916824, 12.278782], [3.795291, 7.637939, 11.392667], [3.795323, 5.063829, 10.618901], [1.896982, 6.763233, 9.736709], [3.796263, 8.46121, 8.86406], [3.795964, 5.887415, 8.087155], [5.698883, 7.614693, 7.196917], [1.891922, 5.065786, 6.274705], [3.796178, 6.764651, 5.652956], [3.79703, 0.850022, 14.993554], [5.697186, 2.569311, 16.178463], [3.803512, 4.291384, 16.850737], [3.794818, 1.734169, 17.712546], [5.697431, 3.466362, 18.597439], [5.697321, 0.903326, 19.432307], [5.696169, 1.745635, 0.823136], [7.597363, 3.484681, 1.740366], [7.597234, 0.936076, 2.914053], [5.602497, 2.689082, 3.268246], [5.58838, 8.46365, 4.514362], [5.695685, 2.492615, 13.815462], [7.596519, 4.219376, 13.192821], [3.795806, 1.671512, 12.276895], [5.695482, 3.39102, 11.38864], [5.696047, 0.817441, 10.62027], [3.795588, 2.517385, 9.733501], [5.697307, 4.212832, 8.848915], [5.699763, 1.644051, 8.086524], [7.596256, 3.36211, 7.184603], [3.796272, 0.830796, 6.321623], [5.697449, 2.519006, 5.633205], [5.696418, 5.095594, 14.994726], [7.59492, 6.828246, 16.178488], [5.697027, 8.541897, 16.849593], [5.697331, 5.987226, 17.704243], [7.60189, 7.718491, 18.609147], [7.602074, 5.161461, 19.423031], [7.597069, 6.005269, 0.811439], [1.883902, 7.70174, 1.727508], [1.91514, 5.156349, 2.578163], [7.596741, 6.746095, 3.278937], [7.595984, 4.222521, 4.451731], [7.594351, 6.737093, 13.815846], [1.896836, 8.467094, 13.194741], [5.695867, 5.916437, 12.276979], [7.59535, 7.63777, 11.390635], [7.595772, 5.066696, 10.611385], [5.694378, 6.763222, 9.736746], [7.595801, 8.458597, 8.859121], [7.595811, 5.890026, 8.072928], [1.894672, 7.614528, 7.197244], [5.700379, 5.065926, 6.274587], [7.596209, 6.80778, 5.63447]]}, "relaxed_by_dft_angstrom": {"symbols": ["Rh", "Rh", "Rh", "Rh", "Rh", "Rh", "Rh", "Rh", "Rh", "Rh", "Rh", "Rh", "Rh", "Rh", "Rh", "Rh", "Rh", "Rh", "Rh", "Rh", "Rh", "Rh", "Rh", "Rh", "Rh", "Rh", "Rh", "Rh", "Rh", "Rh", "Rh", "Rh", "Rh", "Rh", "Rh", "Rh", "Rh", "Rh", "Rh", "Rh", "Rh", "Rh", "Rh", "Rh", "Rh", "Rh", "Rh", "Rh", "Rh", "Rh", "Rh", "Rh", "In", "Rh", "Rh", "Rh", "Rh", "Rh", "Rh", "Rh", "Rh", "Rh", "Rh", "Rh", "Rh", "Rh", "Rh", "Rh", "Rh", "Rh", "Rh", "Rh", "Rh", "Rh", "Rh", "Rh", "Rh", "Rh", "Rh", "Rh", "Rh", "Rh", "Rh", "Rh", "Rh", "Rh", "Rh", "Rh"], "cell": [[7.5994, 0.0, 0.0], [0.0, 8.496387, 0.0], [1.89985, 0.849639, 19.427952]], "positions": [[7.594747, 0.85205, 14.991702], [1.896726, 2.586869, 16.186186], [7.590615, 4.292715, 16.850465], [7.603286, 1.73376, 17.713041], [1.897086, 3.468683, 18.629277], [9.49664, 0.906909, 19.430213], [1.900656, 1.74561, 0.82022], [3.796841, 3.476375, 1.676587], [3.797173, 0.895985, 2.582501], [1.989851, 2.691129, 3.26506], [2.001425, 8.472285, 4.512807], [1.896102, 2.487123, 13.81876], [3.794684, 4.215469, 13.194478], [7.594908, 1.666831, 12.280757], [1.896006, 3.388532, 11.38929], [1.896489, 0.814608, 10.623344], [7.59619, 2.516185, 9.733796], [1.896795, 4.211637, 8.848378], [1.895319, 1.64298, 8.08808], [3.796391, 3.371036, 7.176076], [7.596026, 0.818999, 6.281553], [1.888616, 2.520949, 5.633467], [1.895895, 5.094889, 14.998616], [3.801124, 6.831552, 16.178975], [1.896849, 8.541537, 16.811774], [1.896988, 5.987339, 17.696637], [3.791239, 7.722699, 18.610639], [3.790323, 5.163747, 19.423762], [3.796527, 5.98511, 0.816299], [5.705445, 7.707137, 1.735433], [5.680795, 5.154251, 2.584348], [3.797119, 6.87808, 3.250995], [3.796828, 4.330248, 4.453151], [3.799393, 6.731986, 13.819704], [5.694988, 8.465696, 13.195459], [1.896057, 5.913957, 12.283217], [3.795975, 7.635749, 11.393107], [3.795452, 5.062395, 10.620352], [1.897359, 6.763205, 9.736403], [3.796672, 8.462419, 8.859782], [3.796658, 5.886349, 8.085675], [5.696897, 7.614211, 7.193921], [1.888126, 5.067596, 6.271281], [3.796537, 6.765231, 5.652508], [3.797588, 0.853507, 14.99259], [5.696896, 2.570841, 16.182103], [3.802424, 4.292755, 16.85025], [3.789832, 1.734549, 17.713166], [5.696707, 3.472393, 18.596697], [5.696554, 0.902763, 19.432759], [5.693022, 1.745776, 0.81986], [7.596614, 3.491925, 1.738209], [7.596488, 0.927581, 2.881149], [5.604036, 2.690935, 3.264956], [5.592163, 8.47256, 4.512659], [5.696375, 2.491466, 13.81651], [7.597682, 4.216196, 13.192498], [3.797367, 1.668914, 12.280276], [5.696498, 3.388471, 11.386526], [5.696025, 0.814862, 10.620896], [3.796265, 2.518214, 9.733499], [5.696256, 4.211927, 8.847829], [5.697823, 1.643023, 8.087036], [7.596244, 3.360466, 7.186371], [3.796627, 0.830494, 6.308432], [5.704349, 2.521054, 5.633358], [5.696924, 5.086462, 14.988325], [7.592287, 6.83011, 16.179186], [5.696422, 8.547036, 16.859532], [5.696494, 5.988302, 17.703827], [7.602171, 7.722642, 18.610679], [7.60296, 5.16375, 19.423756], [7.596804, 6.011757, 0.81334], [1.888085, 7.707337, 1.736695], [1.9129, 5.154685, 2.584692], [7.595715, 6.7494, 3.281271], [7.596943, 4.218631, 4.458413], [7.592672, 6.735068, 13.818082], [1.89774, 8.463541, 13.198574], [5.696393, 5.913242, 12.278722], [7.596227, 7.634749, 11.391186], [7.596732, 5.064864, 10.614317], [5.695403, 6.762808, 9.736536], [7.596317, 8.458816, 8.856871], [7.596134, 5.887984, 8.075521], [1.896494, 7.614662, 7.193951], [5.705194, 5.067629, 6.270611], [7.596756, 6.801182, 5.637284]]}}, {"cell": "clean Σ9(221) tilt boundary", "k_mesh": [4, 4, 2], "energy_eV": -615856.3910071611, "stress_GPa": [[0.2942, -0.0, -0.0], [-0.0, -0.4854, -0.0], [-0.0, -0.0, -0.7075]], "total_site_moment_bohr_magnetons": 0.0, "start_made_by": "relaxation in the learned potential PET-OMat", "start_angstrom": {"symbols": ["Rh", "Rh", "Rh", "Rh", "Rh", "Rh", "Rh", "Rh", "Rh", "Rh", "Rh", "Rh", "Rh", "Rh", "Rh", "Rh", "Rh", "Rh", "Rh", "Rh", "Rh", "Rh", "Rh", "Rh", "Rh", "Rh", "Rh", "Rh", "Rh", "Rh", "Rh", "Rh", "Rh", "Rh", "Rh", "Rh", "Rh", "Rh", "Rh", "Rh", "Rh", "Rh", "Rh", "Rh", "Rh", "Rh", "Rh", "Rh", "Rh", "Rh", "Rh", "Rh", "Rh", "Rh", "Rh", "Rh", "Rh", "Rh", "Rh", "Rh", "Rh", "Rh", "Rh", "Rh", "Rh", "Rh", "Rh", "Rh", "Rh", "Rh", "Rh", "Rh", "Rh", "Rh", "Rh", "Rh", "Rh", "Rh", "Rh", "Rh", "Rh", "Rh", "Rh", "Rh", "Rh", "Rh", "Rh", "Rh", "Rh", "Rh", "Rh", "Rh", "Rh", "Rh", "Rh", "Rh"], "cell": [[8.060381, -0.0, -0.0], [-0.0, 8.060381, -0.0], [0.0, 0.0, 20.782022]], "positions": [[3.3586, 7.579174, 16.051456], [4.701997, 1.852554, 16.621307], [3.3586, 4.03587, 17.299337], [4.701997, 6.291034, 17.965432], [3.3586, 0.482644, 18.555604], [4.701997, 2.700612, 19.188815], [3.3586, 4.92499, 19.835748], [4.701997, 7.198304, 20.455529], [0.671807, 1.362302, 0.320441], [2.015203, 3.58027, 0.953652], [0.671807, 5.832261, 1.543824], [2.015203, 0.027043, 2.209919], [0.671807, 2.21036, 2.887949], [2.015203, 4.54412, 3.4578], [0.671807, 6.694467, 4.010562], [2.015203, 2.664277, 5.107683], [2.015203, 5.428828, 15.498694], [3.3586, 1.398637, 14.401573], [2.015203, 3.548984, 13.848811], [3.3586, 5.882744, 13.27896], [2.015203, 8.066061, 12.600929], [3.3586, 2.260843, 11.934835], [2.015203, 4.512834, 11.344663], [3.3586, 6.730802, 10.711452], [2.015203, 0.8948, 10.064519], [3.3586, 3.168114, 9.444737], [2.015203, 5.392493, 8.797804], [3.3586, 7.61046, 8.164593], [2.015203, 1.80207, 7.574421], [3.3586, 4.057234, 6.908327], [2.015203, 6.240551, 6.230296], [3.3586, 0.51393, 5.660445], [6.045394, 7.579174, 16.051456], [7.388791, 1.852554, 16.621307], [6.045394, 4.03587, 17.299337], [7.388791, 6.291034, 17.965432], [6.045394, 0.482644, 18.555604], [7.388791, 2.700612, 19.188815], [6.045394, 4.92499, 19.835748], [7.388791, 7.198304, 20.455529], [3.3586, 1.362302, 0.320441], [4.701997, 3.58027, 0.953652], [3.3586, 5.832261, 1.543824], [4.701997, 0.027043, 2.209919], [3.3586, 2.21036, 2.887949], [4.701997, 4.54412, 3.4578], [3.3586, 6.694467, 4.010562], [4.701997, 2.664277, 5.107683], [4.701997, 5.428828, 15.498694], [6.045394, 1.398637, 14.401573], [4.701997, 3.548984, 13.848811], [6.045394, 5.882744, 13.27896], [4.701997, 8.066061, 12.600929], [6.045394, 2.260843, 11.934835], [4.701997, 4.512834, 11.344663], [6.045394, 6.730802, 10.711452], [4.701997, 0.8948, 10.064519], [6.045394, 3.168114, 9.444737], [4.701997, 5.392493, 8.797804], [6.045394, 7.61046, 8.164593], [4.701997, 1.80207, 7.574421], [6.045394, 4.057234, 6.908327], [4.701997, 6.240551, 6.230296], [6.045394, 0.51393, 5.660445], [0.671807, 7.579174, 16.051456], [2.015203, 1.852554, 16.621307], [0.671807, 4.03587, 17.299337], [2.015203, 6.291034, 17.965432], [0.671807, 0.482644, 18.555604], [2.015203, 2.700612, 19.188815], [0.671807, 4.92499, 19.835748], [2.015203, 7.198304, 20.455529], [6.045394, 1.362302, 0.320441], [7.388791, 3.58027, 0.953652], [6.045394, 5.832261, 1.543824], [7.388791, 0.027043, 2.209919], [6.045394, 2.21036, 2.887949], [7.388791, 4.54412, 3.4578], [6.045394, 6.694467, 4.010562], [7.388791, 2.664277, 5.107683], [7.388791, 5.428828, 15.498694], [0.671807, 1.398637, 14.401573], [7.388791, 3.548984, 13.848811], [0.671807, 5.882744, 13.27896], [7.388791, 8.066061, 12.600929], [0.671807, 2.260843, 11.934835], [7.388791, 4.512834, 11.344663], [0.671807, 6.730802, 10.711452], [7.388791, 0.8948, 10.064519], [0.671807, 3.168114, 9.444737], [7.388791, 5.392493, 8.797804], [0.671807, 7.61046, 8.164593], [7.388791, 1.80207, 7.574421], [0.671807, 4.057234, 6.908327], [7.388791, 6.240551, 6.230296], [0.671807, 0.51393, 5.660445]]}, "relaxed_by_dft_angstrom": {"symbols": ["Rh", "Rh", "Rh", "Rh", "Rh", "Rh", "Rh", "Rh", "Rh", "Rh", "Rh", "Rh", "Rh", "Rh", "Rh", "Rh", "Rh", "Rh", "Rh", "Rh", "Rh", "Rh", "Rh", "Rh", "Rh", "Rh", "Rh", "Rh", "Rh", "Rh", "Rh", "Rh", "Rh", "Rh", "Rh", "Rh", "Rh", "Rh", "Rh", "Rh", "Rh", "Rh", "Rh", "Rh", "Rh", "Rh", "Rh", "Rh", "Rh", "Rh", "Rh", "Rh", "Rh", "Rh", "Rh", "Rh", "Rh", "Rh", "Rh", "Rh", "Rh", "Rh", "Rh", "Rh", "Rh", "Rh", "Rh", "Rh", "Rh", "Rh", "Rh", "Rh", "Rh", "Rh", "Rh", "Rh", "Rh", "Rh", "Rh", "Rh", "Rh", "Rh", "Rh", "Rh", "Rh", "Rh", "Rh", "Rh", "Rh", "Rh", "Rh", "Rh", "Rh", "Rh", "Rh", "Rh"], "cell": [[8.060381, 0.0, 0.0], [0.0, 8.060381, 0.0], [0.0, 0.0, 20.782022]], "positions": [[3.3586, 7.581341, 16.048625], [4.701997, 1.863163, 16.630248], [3.3586, 4.046292, 17.308897], [4.701997, 6.29341, 17.966564], [3.3586, 0.483321, 18.555436], [4.701997, 2.701338, 19.191984], [3.3586, 4.923671, 19.841101], [4.701997, 7.199623, 20.450177], [0.671807, 1.361575, 0.317271], [2.015203, 3.579593, 0.95382], [0.671807, 5.829884, 1.542692], [2.015203, 0.016621, 2.200359], [0.671807, 2.199751, 2.879008], [2.015203, 4.541954, 3.460631], [0.671807, 6.699629, 4.013869], [2.015203, 2.669439, 5.104376], [2.015203, 5.423666, 15.495387], [3.3586, 1.393475, 14.40488], [2.015203, 3.551151, 13.851642], [3.3586, 5.893353, 13.270019], [2.015203, 8.076483, 12.59137], [3.3586, 2.26322, 11.933703], [2.015203, 4.513511, 11.344831], [3.3586, 6.731529, 10.708282], [2.015203, 0.893481, 10.059166], [3.3586, 3.169433, 9.45009], [2.015203, 5.391766, 8.800973], [3.3586, 7.609784, 8.164425], [2.015203, 1.799694, 7.575553], [3.3586, 4.046812, 6.917886], [2.015203, 6.229941, 6.239237], [3.3586, 0.511763, 5.657614], [6.045394, 7.581341, 16.048625], [7.388791, 1.863163, 16.630248], [6.045394, 4.046292, 17.308897], [7.388791, 6.29341, 17.966564], [6.045394, 0.483321, 18.555436], [7.388791, 2.701338, 19.191984], [6.045394, 4.923671, 19.841101], [7.388791, 7.199623, 20.450177], [3.3586, 1.361575, 0.317271], [4.701997, 3.579593, 0.95382], [3.3586, 5.829884, 1.542692], [4.701997, 0.016621, 2.200359], [3.3586, 2.199751, 2.879008], [4.701997, 4.541954, 3.460631], [3.3586, 6.699629, 4.013869], [4.701997, 2.669439, 5.104376], [4.701997, 5.423666, 15.495387], [6.045394, 1.393475, 14.40488], [4.701997, 3.551151, 13.851642], [6.045394, 5.893353, 13.270019], [4.701997, 8.076483, 12.59137], [6.045394, 2.26322, 11.933703], [4.701997, 4.513511, 11.344831], [6.045394, 6.731529, 10.708282], [4.701997, 0.893481, 10.059166], [6.045394, 3.169433, 9.45009], [4.701997, 5.391766, 8.800973], [6.045394, 7.609784, 8.164425], [4.701997, 1.799694, 7.575553], [6.045394, 4.046812, 6.917886], [4.701997, 6.229941, 6.239237], [6.045394, 0.511763, 5.657614], [0.671807, 7.581341, 16.048625], [2.015203, 1.863163, 16.630248], [0.671807, 4.046292, 17.308897], [2.015203, 6.29341, 17.966564], [0.671807, 0.483321, 18.555436], [2.015203, 2.701338, 19.191984], [0.671807, 4.923671, 19.841101], [2.015203, 7.199623, 20.450177], [6.045394, 1.361575, 0.317271], [7.388791, 3.579593, 0.95382], [6.045394, 5.829884, 1.542692], [7.388791, 0.016621, 2.200359], [6.045394, 2.199751, 2.879008], [7.388791, 4.541954, 3.460631], [6.045394, 6.699629, 4.013869], [7.388791, 2.669439, 5.104376], [7.388791, 5.423666, 15.495387], [0.671807, 1.393475, 14.40488], [7.388791, 3.551151, 13.851642], [0.671807, 5.893353, 13.270019], [7.388791, 8.076483, 12.59137], [0.671807, 2.26322, 11.933703], [7.388791, 4.513511, 11.344831], [0.671807, 6.731529, 10.708282], [7.388791, 0.893481, 10.059166], [0.671807, 3.169433, 9.45009], [7.388791, 5.391766, 8.800973], [0.671807, 7.609784, 8.164425], [7.388791, 1.799694, 7.575553], [0.671807, 4.046812, 6.917886], [7.388791, 6.229941, 6.239237], [0.671807, 0.511763, 5.657614]]}}, {"cell": "Σ9(221) tilt boundary with one In", "site": "in place of one Rh, 0.1 Å from site 3, with like sites only 2.69 Å apart, 12 neighbours at 2.68–3.18 Å and the next at 3.58", "energy_from_the_grain_eV": -0.256, "k_mesh": [4, 4, 2], "energy_eV": -615053.6916059521, "stress_GPa": [[-0.766, -0.0, -0.0], [-0.0, -1.3513, -0.4239], [-0.0, -0.4239, -1.9748]], "total_site_moment_bohr_magnetons": 0.0, "start_made_by": "relaxation in the learned potential PET-OMat", "start_angstrom": {"symbols": ["Rh", "In", "Rh", "Rh", "Rh", "Rh", "Rh", "Rh", "Rh", "Rh", "Rh", "Rh", "Rh", "Rh", "Rh", "Rh", "Rh", "Rh", "Rh", "Rh", "Rh", "Rh", "Rh", "Rh", "Rh", "Rh", "Rh", "Rh", "Rh", "Rh", "Rh", "Rh", "Rh", "Rh", "Rh", "Rh", "Rh", "Rh", "Rh", "Rh", "Rh", "Rh", "Rh", "Rh", "Rh", "Rh", "Rh", "Rh", "Rh", "Rh", "Rh", "Rh", "Rh", "Rh", "Rh", "Rh", "Rh", "Rh", "Rh", "Rh", "Rh", "Rh", "Rh", "Rh", "Rh", "Rh", "Rh", "Rh", "Rh", "Rh", "Rh", "Rh", "Rh", "Rh", "Rh", "Rh", "Rh", "Rh", "Rh", "Rh", "Rh", "Rh", "Rh", "Rh", "Rh", "Rh", "Rh", "Rh", "Rh", "Rh", "Rh", "Rh", "Rh", "Rh", "Rh", "Rh"], "cell": [[8.060381, 0.0, 0.0], [0.0, 8.060381, 0.0], [0.0, 0.0, 20.782022]], "positions": [[3.355412, 7.544085, 16.034338], [4.702941, 1.982452, 16.581731], [3.315663, 4.134872, 17.387458], [4.702941, 6.330358, 17.981214], [3.351243, 0.511171, 18.576196], [4.702941, 2.749016, 19.266606], [3.359152, 4.969163, 19.875729], [4.702941, 7.235183, 20.465058], [0.672751, 1.391515, 0.33384], [2.016248, 3.610856, 0.970807], [0.672751, 5.860734, 1.553946], [2.016081, 0.044077, 2.222334], [0.672751, 2.229691, 2.879149], [2.015495, 4.562504, 3.487265], [0.672751, 6.718355, 4.020808], [2.014328, 2.654338, 5.103677], [2.008796, 5.418318, 15.496968], [3.33202, 1.327149, 14.355827], [2.018582, 3.522989, 13.869152], [3.36094, 5.867285, 13.269705], [2.007754, 8.039213, 12.557145], [3.359651, 2.245366, 11.915611], [2.017363, 4.492393, 11.344812], [3.360906, 6.706348, 10.692592], [2.014533, 0.876418, 10.048098], [3.357914, 3.15471, 9.441175], [2.015076, 5.372409, 8.793003], [3.359156, 7.59247, 8.161337], [2.015541, 1.788058, 7.575985], [3.360038, 4.031092, 6.911647], [2.015857, 6.210784, 6.233953], [3.359089, 0.50526, 5.673733], [6.05047, 7.544085, 16.034338], [7.421133, 1.903326, 16.61648], [6.090219, 4.134872, 17.387458], [7.399736, 6.349996, 17.988939], [6.054639, 0.511171, 18.576196], [7.386392, 2.729204, 19.211115], [6.046731, 4.969163, 19.875729], [7.396553, 7.22636, 20.483094], [3.357776, 1.3895, 0.335206], [4.702941, 3.616453, 0.989378], [3.359431, 5.859754, 1.568687], [4.702941, 0.043475, 2.214185], [3.358085, 2.227236, 2.884014], [4.702941, 4.560115, 3.483184], [3.360453, 6.721483, 4.0242], [4.702941, 2.654724, 5.105186], [4.702941, 5.3784, 15.505746], [6.073863, 1.327149, 14.355827], [4.702941, 3.525629, 13.817037], [6.044942, 5.867285, 13.269705], [4.702941, 8.052354, 12.573661], [6.046232, 2.245366, 11.915611], [4.702941, 4.495532, 11.326969], [6.044976, 6.706348, 10.692592], [4.702941, 0.873955, 10.051624], [6.047969, 3.15471, 9.441175], [4.702941, 5.373505, 8.792601], [6.046726, 7.59247, 8.161337], [4.702941, 1.786796, 7.576196], [6.045844, 4.031092, 6.911647], [4.702941, 6.212459, 6.234819], [6.046794, 0.50526, 5.673733], [0.672751, 7.597101, 16.064379], [1.984749, 1.903326, 16.61648], [0.672751, 4.073817, 17.328828], [2.006147, 6.349996, 17.988939], [0.672751, 0.514304, 18.565719], [2.01949, 2.729204, 19.211115], [0.672751, 4.951769, 19.858068], [2.009329, 7.22636, 20.483094], [6.048106, 1.3895, 0.335206], [7.389635, 3.610856, 0.970807], [6.046452, 5.859754, 1.568687], [7.389802, 0.044077, 2.222334], [6.047797, 2.227236, 2.884014], [7.390387, 4.562504, 3.487265], [6.045429, 6.721483, 4.0242], [7.391555, 2.654338, 5.103677], [7.397086, 5.418318, 15.496968], [0.672751, 1.358558, 14.388168], [7.3873, 3.522989, 13.869152], [0.672751, 5.865486, 13.258435], [7.398128, 8.039213, 12.557145], [0.672751, 2.245604, 11.928573], [7.388519, 4.492393, 11.344812], [0.672751, 6.709294, 10.697549], [7.391349, 0.876418, 10.048098], [0.672751, 3.155151, 9.449052], [7.390806, 5.372409, 8.793003], [0.672751, 7.590111, 8.15859], [7.390341, 1.788058, 7.575985], [0.672751, 4.03154, 6.916303], [7.390026, 6.210784, 6.233953], [0.672751, 0.503256, 5.671947]]}, "relaxed_by_dft_angstrom": {"symbols": ["Rh", "In", "Rh", "Rh", "Rh", "Rh", "Rh", "Rh", "Rh", "Rh", "Rh", "Rh", "Rh", "Rh", "Rh", "Rh", "Rh", "Rh", "Rh", "Rh", "Rh", "Rh", "Rh", "Rh", "Rh", "Rh", "Rh", "Rh", "Rh", "Rh", "Rh", "Rh", "Rh", "Rh", "Rh", "Rh", "Rh", "Rh", "Rh", "Rh", "Rh", "Rh", "Rh", "Rh", "Rh", "Rh", "Rh", "Rh", "Rh", "Rh", "Rh", "Rh", "Rh", "Rh", "Rh", "Rh", "Rh", "Rh", "Rh", "Rh", "Rh", "Rh", "Rh", "Rh", "Rh", "Rh", "Rh", "Rh", "Rh", "Rh", "Rh", "Rh", "Rh", "Rh", "Rh", "Rh", "Rh", "Rh", "Rh", "Rh", "Rh", "Rh", "Rh", "Rh", "Rh", "Rh", "Rh", "Rh", "Rh", "Rh", "Rh", "Rh", "Rh", "Rh", "Rh", "Rh"], "cell": [[8.060381, 0.0, 0.0], [0.0, 8.060381, 0.0], [0.0, 0.0, 20.782022]], "positions": [[3.351786, 7.549474, 16.037786], [4.702941, 1.975561, 16.580412], [3.316441, 4.130176, 17.378463], [4.702941, 6.337353, 17.981272], [3.349942, 0.513868, 18.572562], [4.702941, 2.750257, 19.265839], [3.362032, 4.967674, 19.871124], [4.702941, 7.232368, 20.465522], [0.672751, 1.395636, 0.335414], [2.017174, 3.612151, 0.971008], [0.672751, 5.85991, 1.556592], [2.015554, 0.047294, 2.224621], [0.672751, 2.231877, 2.882023], [2.01804, 4.561683, 3.483011], [0.672751, 6.71236, 4.022115], [2.014032, 2.658227, 5.10499], [2.010049, 5.419946, 15.493757], [3.336239, 1.334718, 14.358451], [2.014229, 3.517836, 13.869992], [3.364277, 5.862422, 13.267318], [2.006113, 8.033905, 12.564458], [3.357309, 2.244161, 11.92217], [2.01623, 4.487599, 11.343561], [3.359768, 6.705007, 10.695519], [2.015026, 0.874215, 10.050474], [3.35855, 3.152847, 9.440614], [2.015305, 5.372729, 8.79395], [3.359505, 7.594311, 8.162929], [2.014908, 1.786974, 7.575943], [3.361241, 4.033078, 6.910361], [2.016586, 6.21376, 6.235673], [3.359219, 0.508561, 5.670638], [6.054097, 7.549474, 16.037786], [7.414038, 1.90888, 16.610772], [6.089442, 4.130176, 17.378463], [7.401507, 6.350599, 17.988832], [6.05594, 0.513868, 18.572562], [7.386095, 2.728019, 19.2074], [6.04385, 4.967674, 19.871124], [7.394748, 7.224336, 20.483256], [3.357929, 1.389366, 0.335663], [4.702941, 3.616086, 0.995499], [3.357193, 5.861838, 1.567553], [4.702941, 0.044905, 2.211364], [3.357718, 2.227249, 2.88516], [4.702941, 4.560747, 3.481545], [3.361273, 6.721386, 4.023511], [4.702941, 2.65712, 5.104572], [4.702941, 5.389445, 15.5072], [6.069643, 1.334718, 14.358451], [4.702941, 3.531435, 13.8107], [6.041605, 5.862422, 13.267318], [4.702941, 8.046563, 12.581448], [6.048574, 2.244161, 11.92217], [4.702941, 4.494377, 11.323563], [6.046114, 6.705007, 10.695519], [4.702941, 0.875198, 10.057584], [6.047332, 3.152847, 9.440614], [4.702941, 5.373957, 8.793335], [6.046378, 7.594311, 8.162929], [4.702941, 1.785355, 7.577732], [6.044641, 4.033078, 6.910361], [4.702941, 6.214334, 6.234204], [6.046664, 0.508561, 5.670638], [0.672751, 7.590852, 16.066001], [1.991845, 1.90888, 16.610772], [0.672751, 4.075321, 17.327372], [2.004375, 6.350599, 17.988832], [0.672751, 0.514309, 18.569651], [2.019787, 2.728019, 19.2074], [0.672751, 4.949883, 19.854985], [2.011134, 7.224336, 20.483256], [6.047954, 1.389366, 0.335663], [7.388708, 3.612151, 0.971008], [6.04869, 5.861838, 1.567553], [7.390328, 0.047294, 2.224621], [6.048165, 2.227249, 2.88516], [7.387842, 4.561683, 3.483011], [6.044609, 6.721386, 4.023511], [7.39185, 2.658227, 5.10499], [7.395834, 5.419946, 15.493757], [0.672751, 1.353693, 14.390287], [7.391653, 3.517836, 13.869992], [0.672751, 5.855526, 13.255674], [7.39977, 8.033905, 12.564458], [0.672751, 2.24098, 11.928936], [7.389652, 4.487599, 11.343561], [0.672751, 6.707309, 10.702264], [7.390856, 0.874215, 10.050474], [0.672751, 3.153259, 9.447295], [7.390577, 5.372729, 8.79395], [0.672751, 7.590416, 8.159817], [7.390974, 1.786974, 7.575943], [0.672751, 4.033724, 6.917288], [7.389296, 6.21376, 6.235673], [0.672751, 0.504368, 5.66857]]}}, {"cell": "Σ9(221) tilt boundary with one In", "site": "in place of one Rh, 0.2 Å from site 2, with like sites only 2.69 Å apart, 11 neighbours at 2.56–3.10 Å and the next at 3.60", "energy_from_the_grain_eV": -0.198, "k_mesh": [4, 4, 2], "energy_eV": -615053.6358186529, "stress_GPa": [[-0.5032, -0.0, -0.0], [-0.0, -1.7019, 0.2979], [-0.0, 0.2979, -1.9075]], "total_site_moment_bohr_magnetons": 0.0, "start_made_by": "relaxation in the learned potential PET-OMat", "start_angstrom": {"symbols": ["Rh", "Rh", "Rh", "Rh", "Rh", "Rh", "Rh", "Rh", "Rh", "Rh", "Rh", "Rh", "Rh", "Rh", "Rh", "Rh", "Rh", "Rh", "Rh", "Rh", "Rh", "Rh", "Rh", "Rh", "Rh", "Rh", "Rh", "Rh", "Rh", "Rh", "Rh", "Rh", "Rh", "Rh", "Rh", "Rh", "Rh", "Rh", "Rh", "Rh", "Rh", "Rh", "Rh", "Rh", "Rh", "Rh", "Rh", "Rh", "Rh", "Rh", "Rh", "Rh", "Rh", "Rh", "Rh", "Rh", "Rh", "Rh", "Rh", "Rh", "Rh", "Rh", "Rh", "Rh", "In", "Rh", "Rh", "Rh", "Rh", "Rh", "Rh", "Rh", "Rh", "Rh", "Rh", "Rh", "Rh", "Rh", "Rh", "Rh", "Rh", "Rh", "Rh", "Rh", "Rh", "Rh", "Rh", "Rh", "Rh", "Rh", "Rh", "Rh", "Rh", "Rh", "Rh", "Rh"], "cell": [[8.060381, 0.0, 0.0], [0.0, 8.060381, 0.0], [0.0, 0.0, 20.782022]], "positions": [[3.388676, 7.544433, 16.025287], [4.702941, 1.806129, 16.66382], [3.367183, 4.012049, 17.356285], [4.702941, 6.249944, 17.98217], [3.354705, 0.442099, 18.563554], [4.702941, 2.654085, 19.222164], [3.364237, 4.891331, 19.876772], [4.702941, 7.174276, 20.463737], [0.672751, 1.34432, 0.355381], [2.016093, 3.55785, 0.978646], [0.672751, 5.811186, 1.555749], [2.017803, -0.005005, 2.217949], [0.672751, 2.176323, 2.895867], [2.01607, 4.535665, 3.468089], [0.672751, 6.686617, 4.027209], [2.016146, 2.685723, 5.113317], [2.039373, 5.287506, 15.518664], [3.352523, 1.45569, 14.419664], [2.036569, 3.613811, 13.739285], [3.357989, 5.958033, 13.314073], [2.008981, 8.125809, 12.608916], [3.366245, 2.288856, 11.909463], [2.021824, 4.563977, 11.311462], [3.357153, 6.77822, 10.716611], [2.015663, 0.924324, 10.051727], [3.362048, 3.203833, 9.440566], [2.017578, 5.429314, 8.795827], [3.359456, 7.640673, 8.161151], [2.016568, 1.826344, 7.572591], [3.360657, 4.075821, 6.917153], [2.016273, 6.259115, 6.247397], [3.359924, 0.528682, 5.648259], [6.017206, 7.544433, 16.025287], [7.367701, 1.850161, 16.664974], [6.0387, 4.012049, 17.356285], [7.381707, 6.253628, 18.00262], [6.051177, 0.442099, 18.563554], [7.389399, 2.665261, 19.222661], [6.041646, 4.891331, 19.876772], [7.392024, 7.179701, 20.468518], [3.357683, 1.334356, 0.341246], [4.702941, 3.560919, 0.963705], [3.359085, 5.813475, 1.560851], [4.702941, -0.002626, 2.21501], [3.361974, 2.175502, 2.901834], [4.702941, 4.53121, 3.463877], [3.361256, 6.685467, 4.029091], [4.702941, 2.68654, 5.114748], [4.702941, 5.362828, 15.525896], [6.053359, 1.45569, 14.419664], [4.702941, 3.588172, 13.805468], [6.047894, 5.958033, 13.314073], [4.702941, 8.122532, 12.599265], [6.039637, 2.288856, 11.909463], [4.702941, 4.564707, 11.341679], [6.04873, 6.77822, 10.716611], [4.702941, 0.921662, 10.050203], [6.043835, 3.203833, 9.440566], [4.702941, 5.429905, 8.806626], [6.046427, 7.640673, 8.161151], [4.702941, 1.825225, 7.57253], [6.045225, 4.075821, 6.917153], [4.702941, 6.258649, 6.252811], [6.045958, 0.528682, 5.648259], [0.672751, 7.540246, 15.858195], [2.038182, 1.850161, 16.664974], [0.672751, 4.019901, 17.347964], [2.024175, 6.253628, 18.00262], [0.672751, 0.450226, 18.577047], [2.016483, 2.665261, 19.222661], [0.672751, 4.89806, 19.857707], [2.013859, 7.179701, 20.468518], [6.048199, 1.334356, 0.341246], [7.38979, 3.55785, 0.978646], [6.046798, 5.813475, 1.560851], [7.388079, -0.005005, 2.217949], [6.043908, 2.175502, 2.901834], [7.389812, 4.535665, 3.468089], [6.044627, 6.685467, 4.029091], [7.389737, 2.685723, 5.113317], [7.36651, 5.287506, 15.518664], [0.672751, 1.573427, 14.398794], [7.369314, 3.613811, 13.739285], [0.672751, 5.912142, 13.257356], [7.396902, 8.125809, 12.608916], [0.672751, 2.301953, 11.895869], [7.384059, 4.563977, 11.311462], [0.672751, 6.778646, 10.708957], [7.39022, 0.924324, 10.051727], [0.672751, 3.205888, 9.430764], [7.388304, 5.429314, 8.795827], [0.672751, 7.641268, 8.160043], [7.389314, 1.826344, 7.572591], [0.672751, 4.076365, 6.91198], [7.38961, 6.259115, 6.247397], [0.672751, 0.52893, 5.647528]]}, "relaxed_by_dft_angstrom": {"symbols": ["Rh", "Rh", "Rh", "Rh", "Rh", "Rh", "Rh", "Rh", "Rh", "Rh", "Rh", "Rh", "Rh", "Rh", "Rh", "Rh", "Rh", "Rh", "Rh", "Rh", "Rh", "Rh", "Rh", "Rh", "Rh", "Rh", "Rh", "Rh", "Rh", "Rh", "Rh", "Rh", "Rh", "Rh", "Rh", "Rh", "Rh", "Rh", "Rh", "Rh", "Rh", "Rh", "Rh", "Rh", "Rh", "Rh", "Rh", "Rh", "Rh", "Rh", "Rh", "Rh", "Rh", "Rh", "Rh", "Rh", "Rh", "Rh", "Rh", "Rh", "Rh", "Rh", "Rh", "Rh", "In", "Rh", "Rh", "Rh", "Rh", "Rh", "Rh", "Rh", "Rh", "Rh", "Rh", "Rh", "Rh", "Rh", "Rh", "Rh", "Rh", "Rh", "Rh", "Rh", "Rh", "Rh", "Rh", "Rh", "Rh", "Rh", "Rh", "Rh", "Rh", "Rh", "Rh", "Rh"], "cell": [[8.060381, 0.0, 0.0], [0.0, 8.060381, 0.0], [0.0, 0.0, 20.782022]], "positions": [[3.391136, 7.563861, 16.055049], [4.702941, 1.828849, 16.648267], [3.366405, 4.019264, 17.349513], [4.702941, 6.250573, 17.984388], [3.353968, 0.449988, 18.56431], [4.702941, 2.6573, 19.218255], [3.366162, 4.891077, 19.874896], [4.702941, 7.176947, 20.463868], [0.672751, 1.349129, 0.352044], [2.015744, 3.558184, 0.979151], [0.672751, 5.813403, 1.552532], [2.018289, -0.003146, 2.217925], [0.672751, 2.174844, 2.897248], [2.01508, 4.536902, 3.464945], [0.672751, 6.686383, 4.026421], [2.017126, 2.688887, 5.113034], [2.047664, 5.310782, 15.514956], [3.362248, 1.43784, 14.408691], [2.038794, 3.597999, 13.767579], [3.357334, 5.938668, 13.292663], [2.012556, 8.113588, 12.605211], [3.366632, 2.291277, 11.909276], [2.02163, 4.552905, 11.314838], [3.358023, 6.77165, 10.710132], [2.014161, 0.925234, 10.054911], [3.363474, 3.200787, 9.440798], [2.016301, 5.428267, 8.796459], [3.359762, 7.641164, 8.159922], [2.016271, 1.827049, 7.571488], [3.359555, 4.079515, 6.918033], [2.015315, 6.26295, 6.248324], [3.360754, 0.530935, 5.64603], [6.014747, 7.563861, 16.055049], [7.371373, 1.8585, 16.646354], [6.039478, 4.019264, 17.349513], [7.381894, 6.250976, 18.010038], [6.051915, 0.449988, 18.56431], [7.388182, 2.671803, 19.217288], [6.03972, 4.891077, 19.874896], [7.392515, 7.181106, 20.469421], [3.356843, 1.336551, 0.337335], [4.702941, 3.557286, 0.969141], [3.360576, 5.814073, 1.560152], [4.702941, -0.000764, 2.214274], [3.362249, 2.174213, 2.905516], [4.702941, 4.531084, 3.465967], [3.360593, 6.685455, 4.028537], [4.702941, 2.690366, 5.118566], [4.702941, 5.388851, 15.517241], [6.043635, 1.43784, 14.408691], [4.702941, 3.577869, 13.82799], [6.048549, 5.938668, 13.292663], [4.702941, 8.111654, 12.59556], [6.039251, 2.291277, 11.909276], [4.702941, 4.556383, 11.344437], [6.047859, 6.77165, 10.710132], [4.702941, 0.919734, 10.053769], [6.042409, 3.200787, 9.440798], [4.702941, 5.427512, 8.803969], [6.04612, 7.641164, 8.159922], [4.702941, 1.825842, 7.573265], [6.046328, 4.079515, 6.918033], [4.702941, 6.261129, 6.250127], [6.045129, 0.530935, 5.64603], [0.672751, 7.535876, 15.896164], [2.034509, 1.8585, 16.646354], [0.672751, 4.023092, 17.333338], [2.023989, 6.250976, 18.010038], [0.672751, 0.460121, 18.575102], [2.0177, 2.671803, 19.217288], [0.672751, 4.896112, 19.860144], [2.013368, 7.181106, 20.469421], [6.049039, 1.336551, 0.337335], [7.390139, 3.558184, 0.979151], [6.045307, 5.814073, 1.560152], [7.387593, -0.003146, 2.217925], [6.043634, 2.174213, 2.905516], [7.390802, 4.536902, 3.464945], [6.04529, 6.685455, 4.028537], [7.388756, 2.688887, 5.113034], [7.358219, 5.310782, 15.514956], [0.672751, 1.539525, 14.383938], [7.367089, 3.597999, 13.767579], [0.672751, 5.899477, 13.26065], [7.393327, 8.113588, 12.605211], [0.672751, 2.302912, 11.901828], [7.384253, 4.552905, 11.314838], [0.672751, 6.770222, 10.711679], [7.391722, 0.925234, 10.054911], [0.672751, 3.202946, 9.431378], [7.389582, 5.428267, 8.796459], [0.672751, 7.641874, 8.163528], [7.389611, 1.827049, 7.571488], [0.672751, 4.079864, 6.910403], [7.390568, 6.26295, 6.248324], [0.672751, 0.530062, 5.648094]]}}, {"cell": "Σ9(221) tilt boundary with one In", "site": "in place of one Rh, 0.1 Å from site 4, with like sites only 2.69 Å apart, 11 neighbours at 2.67–2.84 Å and the next at 3.63", "energy_from_the_grain_eV": -0.143, "k_mesh": [4, 4, 2], "energy_eV": -615053.5866190864, "stress_GPa": [[-0.9313, -0.0, -0.0], [-0.0, -1.8478, -0.1005], [-0.0, -0.1005, -1.6284]], "total_site_moment_bohr_magnetons": 0.0, "start_made_by": "relaxation in the learned potential PET-OMat", "start_angstrom": {"symbols": ["Rh", "Rh", "Rh", "Rh", "Rh", "Rh", "Rh", "Rh", "Rh", "Rh", "Rh", "Rh", "Rh", "Rh", "Rh", "Rh", "Rh", "Rh", "Rh", "Rh", "Rh", "Rh", "Rh", "Rh", "Rh", "Rh", "Rh", "Rh", "Rh", "Rh", "Rh", "Rh", "Rh", "Rh", "Rh", "Rh", "Rh", "Rh", "Rh", "Rh", "Rh", "Rh", "Rh", "Rh", "Rh", "Rh", "Rh", "Rh", "Rh", "Rh", "Rh", "Rh", "Rh", "Rh", "Rh", "Rh", "Rh", "Rh", "Rh", "Rh", "Rh", "Rh", "Rh", "Rh", "Rh", "Rh", "In", "Rh", "Rh", "Rh", "Rh", "Rh", "Rh", "Rh", "Rh", "Rh", "Rh", "Rh", "Rh", "Rh", "Rh", "Rh", "Rh", "Rh", "Rh", "Rh", "Rh", "Rh", "Rh", "Rh", "Rh", "Rh", "Rh", "Rh", "Rh", "Rh"], "cell": [[8.060381, 0.0, 0.0], [0.0, 8.060381, 0.0], [0.0, 0.0, 20.782022]], "positions": [[3.380159, 7.609999, 16.087534], [4.702941, 1.897841, 16.624782], [3.395883, 4.075732, 17.304523], [4.702941, 6.30403, 17.989135], [3.369449, 0.505113, 18.589969], [4.702941, 2.712283, 19.193989], [3.353504, 4.937675, 19.849418], [4.702941, 7.204952, 20.472767], [0.672751, 1.37778, 0.334271], [2.015342, 3.59656, 0.968888], [0.672751, 5.847562, 1.576752], [2.016554, 0.033146, 2.222351], [0.672751, 2.217512, 2.886426], [2.018143, 4.551173, 3.487116], [0.672751, 6.706977, 4.02156], [2.015575, 2.660197, 5.110919], [2.039648, 5.532958, 15.424561], [3.362777, 1.383471, 14.402702], [2.015721, 3.547336, 13.860271], [3.368824, 5.863051, 13.218141], [2.016061, 8.067181, 12.592544], [3.35885, 2.254977, 11.937064], [2.014807, 4.493693, 11.330527], [3.359032, 6.724088, 10.701492], [2.0158, 0.886171, 10.061659], [3.360012, 3.156929, 9.446323], [2.016162, 5.382704, 8.797926], [3.359551, 7.601704, 8.165072], [2.016016, 1.788749, 7.577707], [3.359205, 4.038299, 6.9197], [2.016242, 6.221513, 6.240838], [3.359962, 0.508168, 5.66352], [6.025724, 7.609999, 16.087534], [7.358088, 1.795657, 16.654732], [6.01, 4.075732, 17.304523], [7.374524, 6.334073, 17.988636], [6.036434, 0.505113, 18.589969], [7.374819, 2.715999, 19.229296], [6.052379, 4.937675, 19.849418], [7.39036, 7.214505, 20.474209], [3.362784, 1.376626, 0.342543], [4.702941, 3.595841, 0.965807], [3.357678, 5.837534, 1.559856], [4.702941, 0.03353, 2.202023], [3.359836, 2.214398, 2.891633], [4.702941, 4.551037, 3.478424], [3.362946, 6.708261, 4.021175], [4.702941, 2.662549, 5.110359], [4.702941, 5.47461, 15.480828], [6.043106, 1.383471, 14.402702], [4.702941, 3.551183, 13.867087], [6.037059, 5.863051, 13.218141], [4.702941, 8.066996, 12.587942], [6.047033, 2.254977, 11.937064], [4.702941, 4.493988, 11.332584], [6.046851, 6.724088, 10.701492], [4.702941, 0.887025, 10.060965], [6.045871, 3.156929, 9.446323], [4.702941, 5.382752, 8.797692], [6.046332, 7.601704, 8.165072], [4.702941, 1.789579, 7.577767], [6.046677, 4.038299, 6.9197], [4.702941, 6.22091, 6.240403], [6.04592, 0.508168, 5.66352], [0.672751, 7.60406, 16.095221], [2.047795, 1.795657, 16.654732], [0.672751, 4.034268, 17.173371], [2.031359, 6.334073, 17.988636], [0.672751, 0.506576, 18.586067], [2.031064, 2.715999, 19.229296], [0.672751, 4.949907, 19.874608], [2.015522, 7.214505, 20.474209], [6.043099, 1.376626, 0.342543], [7.39054, 3.59656, 0.968888], [6.048205, 5.837534, 1.559856], [7.389329, 0.033146, 2.222351], [6.046047, 2.214398, 2.891633], [7.38774, 4.551173, 3.487116], [6.042937, 6.708261, 4.021175], [7.390307, 2.660197, 5.110919], [7.366235, 5.532958, 15.424561], [0.672751, 1.383692, 14.414297], [7.390162, 3.547336, 13.860271], [0.672751, 5.871001, 13.2262], [7.389822, 8.067181, 12.592544], [0.672751, 2.253882, 11.942298], [7.391075, 4.493693, 11.330527], [0.672751, 6.723076, 10.702068], [7.390082, 0.886171, 10.061659], [0.672751, 3.156055, 9.447573], [7.389721, 5.382704, 8.797926], [0.672751, 7.601424, 8.165622], [7.389866, 1.788749, 7.577707], [0.672751, 4.037887, 6.920213], [7.389641, 6.221513, 6.240838], [0.672751, 0.507018, 5.664337]]}, "relaxed_by_dft_angstrom": {"symbols": ["Rh", "Rh", "Rh", "Rh", "Rh", "Rh", "Rh", "Rh", "Rh", "Rh", "Rh", "Rh", "Rh", "Rh", "Rh", "Rh", "Rh", "Rh", "Rh", "Rh", "Rh", "Rh", "Rh", "Rh", "Rh", "Rh", "Rh", "Rh", "Rh", "Rh", "Rh", "Rh", "Rh", "Rh", "Rh", "Rh", "Rh", "Rh", "Rh", "Rh", "Rh", "Rh", "Rh", "Rh", "Rh", "Rh", "Rh", "Rh", "Rh", "Rh", "Rh", "Rh", "Rh", "Rh", "Rh", "Rh", "Rh", "Rh", "Rh", "Rh", "Rh", "Rh", "Rh", "Rh", "Rh", "Rh", "In", "Rh", "Rh", "Rh", "Rh", "Rh", "Rh", "Rh", "Rh", "Rh", "Rh", "Rh", "Rh", "Rh", "Rh", "Rh", "Rh", "Rh", "Rh", "Rh", "Rh", "Rh", "Rh", "Rh", "Rh", "Rh", "Rh", "Rh", "Rh", "Rh"], "cell": [[8.060381, 0.0, 0.0], [0.0, 8.060381, 0.0], [0.0, 0.0, 20.782022]], "positions": [[3.383289, 7.608007, 16.081684], [4.702941, 1.894155, 16.625008], [3.396588, 4.072382, 17.310179], [4.702941, 6.305304, 17.985552], [3.37194, 0.502991, 18.591062], [4.702941, 2.706604, 19.19631], [3.35299, 4.93805, 19.845198], [4.702941, 7.20086, 20.475789], [0.672751, 1.374382, 0.338283], [2.013602, 3.596442, 0.965981], [0.672751, 5.847265, 1.583998], [2.016109, 0.03335, 2.224591], [0.672751, 2.223813, 2.884238], [2.018659, 4.549988, 3.485604], [0.672751, 6.707373, 4.022414], [2.015556, 2.660818, 5.111921], [2.038414, 5.518961, 15.43582], [3.362305, 1.392283, 14.401776], [2.017314, 3.551924, 13.848834], [3.365307, 5.867375, 13.228756], [2.016765, 8.070656, 12.595672], [3.360644, 2.253463, 11.931819], [2.014497, 4.497088, 11.331561], [3.358182, 6.726103, 10.705849], [2.016249, 0.88648, 10.060611], [3.36053, 3.158823, 9.445766], [2.016584, 5.383836, 8.799317], [3.35865, 7.601714, 8.164564], [2.015313, 1.788728, 7.577629], [3.358845, 4.039848, 6.920872], [2.016906, 6.219995, 6.238643], [3.359906, 0.509468, 5.662701], [6.022593, 7.608007, 16.081684], [7.363371, 1.791147, 16.650955], [6.009294, 4.072382, 17.310179], [7.375602, 6.337696, 17.985612], [6.033943, 0.502991, 18.591062], [7.377403, 2.71531, 19.223459], [6.052892, 4.93805, 19.845198], [7.392063, 7.212545, 20.473165], [3.364299, 1.372414, 0.345297], [4.702941, 3.596806, 0.963706], [3.35731, 5.836373, 1.56006], [4.702941, 0.034723, 2.207565], [3.358066, 2.217585, 2.891357], [4.702941, 4.549251, 3.476171], [3.365169, 6.70734, 4.020917], [4.702941, 2.665879, 5.111933], [4.702941, 5.46044, 15.483744], [6.043577, 1.392283, 14.401776], [4.702941, 3.548269, 13.858637], [6.040576, 5.867375, 13.228756], [4.702941, 8.065953, 12.59262], [6.045238, 2.253463, 11.931819], [4.702941, 4.500342, 11.335695], [6.047701, 6.726103, 10.705849], [4.702941, 0.884085, 10.058229], [6.045352, 3.158823, 9.445766], [4.702941, 5.383849, 8.799933], [6.047232, 7.601714, 8.164564], [4.702941, 1.790105, 7.577973], [6.047038, 4.039848, 6.920872], [4.702941, 6.221478, 6.241402], [6.045977, 0.509468, 5.662701], [0.672751, 7.599688, 16.075684], [2.042512, 1.791147, 16.650955], [0.672751, 4.026756, 17.182092], [2.030281, 6.337696, 17.985612], [0.672751, 0.508786, 18.583769], [2.02848, 2.71531, 19.223459], [0.672751, 4.952478, 19.87006], [2.013819, 7.212545, 20.473165], [6.041583, 1.372414, 0.345297], [7.392281, 3.596442, 0.965981], [6.048573, 5.836373, 1.56006], [7.389774, 0.03335, 2.224591], [6.047817, 2.217585, 2.891357], [7.387224, 4.549988, 3.485604], [6.040714, 6.70734, 4.020917], [7.390326, 2.660818, 5.111921], [7.367469, 5.518961, 15.43582], [0.672751, 1.395046, 14.409761], [7.388568, 3.551924, 13.848834], [0.672751, 5.87899, 13.240577], [7.389117, 8.070656, 12.595672], [0.672751, 2.252766, 11.937483], [7.391385, 4.497088, 11.331561], [0.672751, 6.724847, 10.706216], [7.389634, 0.88648, 10.060611], [0.672751, 3.15745, 9.44643], [7.389299, 5.383836, 8.799317], [0.672751, 7.600419, 8.16821], [7.39057, 1.788728, 7.577629], [0.672751, 4.039624, 6.919755], [7.388977, 6.219995, 6.238643], [0.672751, 0.506907, 5.665428]]}}, {"cell": "clean Σ5(100) twist boundary", "k_mesh": [4, 4, 2], "energy_eV": -641516.1895458375, "stress_GPa": [[0.8023, 0.0, -0.0], [0.0, 0.8023, -0.0], [-0.0, -0.0, -0.1472]], "total_site_moment_bohr_magnetons": 0.0, "start_made_by": "relaxation in the learned potential PET-OMat", "start_angstrom": {"symbols": ["Rh", "Rh", "Rh", "Rh", "Rh", "Rh", "Rh", "Rh", "Rh", "Rh", "Rh", "Rh", "Rh", "Rh", "Rh", "Rh", "Rh", "Rh", "Rh", "Rh", "Rh", "Rh", "Rh", "Rh", "Rh", "Rh", "Rh", "Rh", "Rh", "Rh", "Rh", "Rh", "Rh", "Rh", "Rh", "Rh", "Rh", "Rh", "Rh", "Rh", "Rh", "Rh", "Rh", "Rh", "Rh", "Rh", "Rh", "Rh", "Rh", "Rh", "Rh", "Rh", "Rh", "Rh", "Rh", "Rh", "Rh", "Rh", "Rh", "Rh", "Rh", "Rh", "Rh", "Rh", "Rh", "Rh", "Rh", "Rh", "Rh", "Rh", "Rh", "Rh", "Rh", "Rh", "Rh", "Rh", "Rh", "Rh", "Rh", "Rh", "Rh", "Rh", "Rh", "Rh", "Rh", "Rh", "Rh", "Rh", "Rh", "Rh", "Rh", "Rh", "Rh", "Rh", "Rh", "Rh", "Rh", "Rh", "Rh", "Rh"], "cell": [[8.060381, -2.686794, 0.0], [2.686794, 8.060381, 0.0], [0.0, 0.0, 19.503282]], "positions": [[8.083359, 2.701958, 15.791338], [2.668111, 2.695696, 15.791338], [2.692072, 5.36479, 15.791338], [8.062528, -2.67476, 15.519738], [8.059397, 0.032864, 15.791338], [9.422802, 4.045449, 17.599945], [4.035563, 4.025347, 17.599945], [6.715907, 1.372307, 17.599945], [1.328668, 1.352205, 17.599945], [1.345544, 4.042224, 17.627482], [0.002148, 0.012033, 0.010569], [8.048191, 0.004111, 0.010569], [8.054606, 2.713164, 0.010569], [2.696864, 2.68449, 0.010569], [2.703279, 5.393543, 0.010569], [1.328668, 1.352205, 1.924476], [1.345544, 4.042224, 1.896938], [9.422802, 4.045449, 1.924476], [4.035563, 4.025347, 1.924476], [6.715907, 1.372307, 1.924476], [2.668111, 2.695696, 3.733082], [2.692072, 5.36479, 3.733082], [5.375735, 2.698827, 4.004682], [8.059397, 0.032864, 3.733082], [8.083359, 2.701958, 3.733082], [2.972624, 6.206444, 13.484723], [7.778846, -0.80879, 13.484723], [7.241705, 2.98251, 13.484723], [9.405925, 1.35543, 13.756323], [3.509765, 2.415144, 13.484723], [7.537876, 1.098317, 11.676117], [1.602657, 2.174174, 11.676117], [9.148812, 3.22348, 11.676117], [3.213594, 4.299337, 11.676117], [5.375735, 2.698827, 11.64858], [9.405925, 1.35543, 9.76221], [3.480039, 2.423431, 9.76221], [2.964337, 6.176718, 9.76221], [7.787133, -0.779064, 9.76221], [7.271431, 2.974223, 9.76221], [3.213594, 4.299337, 7.848304], [8.062528, -2.67476, 7.875841], [7.537876, 1.098317, 7.848304], [1.602657, 2.174174, 7.848304], [9.148812, 3.22348, 7.848304], [7.778846, -0.80879, 6.039697], [7.241705, 2.98251, 6.039697], [9.405925, 1.35543, 5.768097], [3.509765, 2.415144, 6.039697], [2.972624, 6.206444, 6.039697], [2.709772, 0.015165, 15.791338], [8.041698, 5.382489, 15.791338], [5.378866, -0.008797, 15.791338], [5.375735, 2.698827, 15.519738], [5.372603, 5.406451, 15.791338], [4.049214, 1.358655, 17.599945], [6.722357, -1.34824, 17.599945], [4.029113, 6.745894, 17.599945], [6.702255, 4.038999, 17.599945], [4.032338, -1.331364, 17.627482], [5.375735, 2.698827, 0.010569], [5.361397, 5.377698, 0.010569], [2.681018, 0.026371, 0.010569], [8.070451, 5.371283, 0.010569], [5.390072, 0.019956, 0.010569], [6.702255, 4.038999, 1.924476], [4.032338, -1.331364, 1.896938], [4.049214, 1.358655, 1.924476], [6.722357, -1.34824, 1.924476], [4.029113, 6.745894, 1.924476], [8.041698, 5.382489, 3.733082], [5.378866, -0.008797, 3.733082], [8.062528, -2.67476, 4.004682], [5.372603, 5.406451, 3.733082], [2.709772, 0.015165, 3.733082], [5.659418, 0.832857, 13.484723], [5.092052, 4.564797, 13.484723], [1.868117, 0.295716, 13.484723], [4.032338, -1.331364, 13.756323], [8.883352, 5.101938, 13.484723], [4.851082, 6.471904, 11.676117], [6.976245, 4.860968, 11.676117], [3.775225, 0.536686, 11.676117], [5.900388, -1.07425, 11.676117], [8.062528, -2.67476, 11.64858], [4.032338, -1.331364, 9.76221], [8.853626, 5.110225, 9.76221], [5.65113, 0.803131, 9.76221], [5.100339, 4.594523, 9.76221], [1.897844, 0.287429, 9.76221], [5.900388, -1.07425, 7.848304], [5.375735, 2.698827, 7.875841], [4.851082, 6.471904, 7.848304], [6.976245, 4.860968, 7.848304], [3.775225, 0.536686, 7.848304], [5.092052, 4.564797, 6.039697], [1.868117, 0.295716, 6.039697], [4.032338, -1.331364, 5.768097], [8.883352, 5.101938, 6.039697], [5.659418, 0.832857, 6.039697]]}, "relaxed_by_dft_angstrom": {"symbols": ["Rh", "Rh", "Rh", "Rh", "Rh", "Rh", "Rh", "Rh", "Rh", "Rh", "Rh", "Rh", "Rh", "Rh", "Rh", "Rh", "Rh", "Rh", "Rh", "Rh", "Rh", "Rh", "Rh", "Rh", "Rh", "Rh", "Rh", "Rh", "Rh", "Rh", "Rh", "Rh", "Rh", "Rh", "Rh", "Rh", "Rh", "Rh", "Rh", "Rh", "Rh", "Rh", "Rh", "Rh", "Rh", "Rh", "Rh", "Rh", "Rh", "Rh", "Rh", "Rh", "Rh", "Rh", "Rh", "Rh", "Rh", "Rh", "Rh", "Rh", "Rh", "Rh", "Rh", "Rh", "Rh", "Rh", "Rh", "Rh", "Rh", "Rh", "Rh", "Rh", "Rh", "Rh", "Rh", "Rh", "Rh", "Rh", "Rh", "Rh", "Rh", "Rh", "Rh", "Rh", "Rh", "Rh", "Rh", "Rh", "Rh", "Rh", "Rh", "Rh", "Rh", "Rh", "Rh", "Rh", "Rh", "Rh", "Rh", "Rh"], "cell": [[8.060381, -2.686794, 0.0], [2.686794, 8.060381, 0.0], [0.0, 0.0, 19.503282]], "positions": [[8.09272, 2.694908, 15.78222], [2.65875, 2.702746, 15.78222], [2.685023, 5.35543, 15.78222], [8.062528, -2.674761, 15.528626], [8.066447, 0.042224, 15.78222], [9.417969, 4.045945, 17.601695], [4.03606, 4.030181, 17.601695], [6.71541, 1.367473, 17.601695], [1.333501, 1.351709, 17.601695], [1.345544, 4.042224, 17.639641], [0.002147, 0.012033, 0.010569], [8.04953, 7.3e-05, 0.010569], [8.050569, 2.711825, 0.010569], [2.700901, 2.685829, 0.010569], [2.701939, 5.397581, 0.010569], [1.333501, 1.351709, 1.922726], [1.345544, 4.042224, 1.884779], [9.417969, 4.045945, 1.922726], [4.03606, 4.030181, 1.922726], [6.71541, 1.367473, 1.922726], [2.65875, 2.702746, 3.7422], [2.685023, 5.35543, 3.7422], [5.375735, 2.698827, 3.995795], [8.066447, 0.042224, 3.7422], [8.09272, 2.694908, 3.7422], [2.9726, 6.218163, 13.493841], [7.778869, -0.820509, 13.493841], [7.229986, 2.982486, 13.493841], [9.405925, 1.35543, 13.747436], [3.521483, 2.415168, 13.493841], [7.535373, 1.094152, 11.674367], [1.606822, 2.171672, 11.674367], [9.144648, 3.225982, 11.674367], [3.216097, 4.303502, 11.674367], [5.375735, 2.698827, 11.63642], [9.405925, 1.35543, 9.76221], [3.477612, 2.426925, 9.76221], [2.960843, 6.174292, 9.76221], [7.790626, -0.776638, 9.76221], [7.273857, 2.970729, 9.76221], [3.216097, 4.303502, 7.850054], [8.062528, -2.674761, 7.888], [7.535373, 1.094152, 7.850054], [1.606822, 2.171672, 7.850054], [9.144648, 3.225982, 7.850054], [7.778869, -0.820509, 6.030579], [7.229986, 2.982486, 6.030579], [9.405925, 1.35543, 5.776985], [3.521483, 2.415168, 6.030579], [2.9726, 6.218163, 6.030579], [2.719132, 0.008115, 15.78222], [8.032337, 5.389539, 15.78222], [5.371816, -0.018158, 15.78222], [5.375735, 2.698827, 15.528626], [5.379654, 5.415812, 15.78222], [4.044381, 1.359152, 17.601695], [6.722853, -1.343407, 17.601695], [4.028616, 6.741061, 17.601695], [6.707088, 4.038502, 17.601695], [4.032338, -1.331364, 17.639641], [5.375735, 2.698827, 0.010569], [5.362737, 5.373661, 0.010569], [2.676981, 0.025032, 0.010569], [8.074489, 5.372622, 0.010569], [5.388733, 0.023993, 0.010569], [6.707088, 4.038502, 1.922726], [4.032338, -1.331364, 1.884779], [4.044381, 1.359152, 1.922726], [6.722853, -1.343407, 1.922726], [4.028616, 6.741061, 1.922726], [8.032337, 5.389539, 3.7422], [5.371816, -0.018158, 3.7422], [8.062528, -2.674761, 3.995795], [5.379654, 5.415812, 3.7422], [2.719132, 0.008115, 3.7422], [5.659394, 0.844576, 13.493841], [5.092076, 4.553078, 13.493841], [1.856399, 0.295693, 13.493841], [4.032338, -1.331364, 13.747436], [8.895071, 5.101961, 13.493841], [4.84858, 6.46774, 11.674367], [6.98041, 4.858465, 11.674367], [3.77106, 0.539189, 11.674367], [5.90289, -1.070086, 11.674367], [8.062528, -2.674761, 11.63642], [4.032338, -1.331364, 9.76221], [8.8512, 5.113719, 9.76221], [5.647637, 0.800705, 9.76221], [5.103833, 4.596949, 9.76221], [1.90027, 0.283935, 9.76221], [5.90289, -1.070086, 7.850054], [5.375735, 2.698827, 7.888], [4.84858, 6.46774, 7.850054], [6.98041, 4.858465, 7.850054], [3.77106, 0.539189, 7.850054], [5.092076, 4.553078, 6.030579], [1.856399, 0.295693, 6.030579], [4.032338, -1.331364, 5.776985], [8.895071, 5.101961, 6.030579], [5.659394, 0.844576, 6.030579]]}}, {"cell": "Σ5(100) twist boundary with one In", "site": "in place of one Rh, 0.0 Å from site 2, 12 neighbours at 2.79–2.83 Å and the next at 3.77", "energy_from_the_grain_eV": -0.65, "k_mesh": [4, 4, 2], "energy_eV": -640713.8915067565, "stress_GPa": [[-0.177, 0.0, -0.0], [0.0, -0.177, -0.0], [-0.0, -0.0, -1.1028]], "total_site_moment_bohr_magnetons": 0.0, "start_made_by": "relaxation in the learned potential PET-OMat", "start_angstrom": {"symbols": ["Rh", "Rh", "Rh", "Rh", "Rh", "Rh", "Rh", "Rh", "Rh", "Rh", "Rh", "Rh", "Rh", "Rh", "Rh", "Rh", "Rh", "Rh", "Rh", "Rh", "Rh", "Rh", "Rh", "Rh", "Rh", "Rh", "Rh", "Rh", "Rh", "Rh", "Rh", "Rh", "Rh", "Rh", "Rh", "Rh", "Rh", "Rh", "Rh", "Rh", "Rh", "Rh", "Rh", "Rh", "Rh", "Rh", "Rh", "Rh", "Rh", "Rh", "Rh", "Rh", "Rh", "Rh", "Rh", "Rh", "Rh", "Rh", "Rh", "Rh", "Rh", "Rh", "Rh", "Rh", "Rh", "Rh", "Rh", "Rh", "Rh", "Rh", "Rh", "Rh", "Rh", "Rh", "Rh", "Rh", "Rh", "Rh", "Rh", "Rh", "Rh", "Rh", "Rh", "Rh", "Rh", "Rh", "Rh", "Rh", "Rh", "Rh", "Rh", "Rh", "Rh", "Rh", "Rh", "Rh", "Rh", "In", "Rh", "Rh"], "cell": [[8.060381, -2.686794, 0.0], [2.686794, 8.060381, 0.0], [0.0, 0.0, 19.503282]], "positions": [[8.093557, 2.698594, 15.785737], [2.659347, 2.705999, 15.785737], [2.685956, 5.358778, 15.785737], [8.063245, -2.671292, 15.53421], [8.066948, 0.045814, 15.785737], [9.417899, 4.049637, 17.60206], [4.037, 4.034438, 17.60206], [6.715904, 1.370154, 17.60206], [1.335006, 1.354955, 17.60206], [1.346261, 4.045693, 17.636049], [0.002864, 0.015502, 0.003619], [8.055333, 0.000236, 0.007811], [8.047981, 2.710208, 0.007811], [2.704923, 2.694384, 0.007811], [2.69757, 5.404355, 0.007811], [1.329003, 1.366011, 1.907976], [1.346261, 4.045693, 1.883985], [9.423902, 4.038581, 1.907976], [4.025944, 4.028435, 1.907976], [6.72696, 1.376157, 1.907976], [2.661495, 2.708777, 3.744098], [2.683178, 5.360926, 3.744098], [5.376452, 2.702296, 3.992401], [8.069725, 0.043666, 3.744098], [8.091409, 2.695816, 3.744098], [2.975705, 6.221666, 13.502652], [7.777197, -0.817075, 13.502652], [7.230669, 2.988344, 13.502652], [9.406642, 1.358899, 13.758617], [3.522234, 2.416248, 13.502652], [7.534686, 1.101867, 11.687869], [1.603293, 2.173737, 11.687869], [9.149611, 3.230855, 11.687869], [3.218218, 4.302724, 11.687869], [5.376452, 2.702296, 11.649965], [9.406642, 1.358899, 9.785058], [3.476856, 2.440099, 9.784796], [2.951855, 6.176288, 9.784796], [7.801048, -0.771696, 9.784796], [7.276047, 2.964493, 9.784796], [3.216149, 4.300033, 7.871155], [8.063245, -2.671292, 7.906273], [7.536756, 1.104559, 7.871155], [1.600602, 2.175806, 7.871155], [9.152302, 3.228785, 7.871155], [7.765114, -0.804685, 6.044019], [7.243058, 3.000427, 6.044019], [9.406642, 1.358899, 5.780113], [3.509845, 2.404165, 6.044019], [2.987789, 6.209277, 6.044019], [2.720985, 0.011694, 15.78609], [8.031918, 5.392898, 15.78609], [5.372643, -0.015825, 15.78609], [5.376452, 2.702296, 15.53421], [5.380262, 5.420417, 15.78609], [4.045171, 1.362832, 17.60205], [6.72378, -1.340011, 17.60205], [4.029123, 6.744603, 17.60205], [6.707731, 4.04176, 17.60205], [4.033055, -1.327895, 17.640629], [5.376452, 2.702296, 0.003619], [5.362107, 5.377863, 0.008793], [2.678431, 0.029847, 0.008793], [8.074473, 5.374744, 0.008793], [5.390797, 0.026729, 0.008793], [6.708821, 4.037002, 1.917831], [4.033055, -1.327895, 1.880816], [4.044082, 1.36759, 1.917831], [6.728539, -1.338921, 1.917831], [4.024364, 6.743513, 1.917831], [8.053831, 5.386201, 3.712789], [5.37934, 0.006089, 3.712789], [8.063245, -2.671292, 3.992401], [5.373564, 5.398503, 3.712789], [2.699071, 0.018391, 3.712789], [5.660422, 0.848782, 13.502997], [5.092483, 4.555809, 13.502997], [1.856379, 0.299472, 13.502997], [4.033055, -1.327895, 13.755573], [8.896526, 5.105119, 13.502997], [4.849474, 6.471725, 11.686287], [6.980611, 4.86211, 11.686287], [3.772293, 0.542482, 11.686287], [5.90343, -1.067133, 11.686287], [8.063245, -2.671292, 11.649965], [4.033055, -1.327895, 9.769752], [8.849023, 5.117502, 9.778386], [5.64804, 0.801281, 9.778386], [5.104865, 4.603311, 9.778386], [1.90388, 0.287089, 9.778386], [5.922851, -1.062285, 7.879406], [5.376452, 2.702296, 7.906273], [4.830053, 6.466877, 7.879406], [6.98546, 4.84269, 7.879406], [3.767445, 0.561902, 7.879406], [5.048876, 4.510804, 6.022707], [1.811373, 0.343079, 6.022707], [4.033055, -1.327895, 5.773288], [8.941531, 5.061512, 6.022707], [5.704029, 0.893788, 6.022707]]}, "relaxed_by_dft_angstrom": {"symbols": ["Rh", "Rh", "Rh", "Rh", "Rh", "Rh", "Rh", "Rh", "Rh", "Rh", "Rh", "Rh", "Rh", "Rh", "Rh", "Rh", "Rh", "Rh", "Rh", "Rh", "Rh", "Rh", "Rh", "Rh", "Rh", "Rh", "Rh", "Rh", "Rh", "Rh", "Rh", "Rh", "Rh", "Rh", "Rh", "Rh", "Rh", "Rh", "Rh", "Rh", "Rh", "Rh", "Rh", "Rh", "Rh", "Rh", "Rh", "Rh", "Rh", "Rh", "Rh", "Rh", "Rh", "Rh", "Rh", "Rh", "Rh", "Rh", "Rh", "Rh", "Rh", "Rh", "Rh", "Rh", "Rh", "Rh", "Rh", "Rh", "Rh", "Rh", "Rh", "Rh", "Rh", "Rh", "Rh", "Rh", "Rh", "Rh", "Rh", "Rh", "Rh", "Rh", "Rh", "Rh", "Rh", "Rh", "Rh", "Rh", "Rh", "Rh", "Rh", "Rh", "Rh", "Rh", "Rh", "Rh", "Rh", "In", "Rh", "Rh"], "cell": [[8.060381, -2.686794, 0.0], [2.686794, 8.060381, 0.0], [0.0, 0.0, 19.503282]], "positions": [[8.091728, 2.699246, 15.78673], [2.661176, 2.705346, 15.78673], [2.686609, 5.360607, 15.78673], [8.063245, -2.671292, 15.539194], [8.066295, 0.043985, 15.78673], [9.41758, 4.050532, 17.601287], [4.037894, 4.034755, 17.601287], [6.715009, 1.369836, 17.601287], [1.335324, 1.35406, 17.601287], [1.346261, 4.045693, 17.633994], [0.002864, 0.015502, 0.007068], [8.054664, 0.003731, 0.00806], [8.051474, 2.710878, 0.00806], [2.70143, 2.693714, 0.00806], [2.69824, 5.400861, 0.00806], [1.331025, 1.364246, 1.909847], [1.346261, 4.045693, 1.887815], [9.421879, 4.040346, 1.909847], [4.027708, 4.030456, 1.909847], [6.725195, 1.374136, 1.909847], [2.666364, 2.710351, 3.744652], [2.681604, 5.365796, 3.744652], [5.376452, 2.702296, 3.989901], [8.0713, 0.038796, 3.744652], [8.08654, 2.694241, 3.744652], [2.973775, 6.220518, 13.502191], [7.779128, -0.815926, 13.502191], [7.231817, 2.986413, 13.502191], [9.406642, 1.358899, 13.756141], [3.521087, 2.418179, 13.502191], [7.536214, 1.099598, 11.68725], [1.605562, 2.175264, 11.68725], [9.147341, 3.229327, 11.68725], [3.21669, 4.304994, 11.68725], [5.376452, 2.702296, 11.648452], [9.406642, 1.358899, 9.785069], [3.479259, 2.441643, 9.78181], [2.950311, 6.178691, 9.78181], [7.802593, -0.774099, 9.78181], [7.273645, 2.962948, 9.78181], [3.219759, 4.298548, 7.87145], [8.063245, -2.671292, 7.89931], [7.533145, 1.106044, 7.87145], [1.599117, 2.172195, 7.87145], [9.153787, 3.232396, 7.87145], [7.755994, -0.79451, 6.044429], [7.253233, 3.009547, 6.044429], [9.406642, 1.358899, 5.7908], [3.49967, 2.395045, 6.044429], [2.99691, 6.199102, 6.044429], [2.720363, 0.0121, 15.785876], [8.03254, 5.392492, 15.785876], [5.373049, -0.015203, 15.785876], [5.376452, 2.702296, 15.539194], [5.379854, 5.419795, 15.785876], [4.045474, 1.362579, 17.603124], [6.723528, -1.340313, 17.603124], [4.029376, 6.744905, 17.603124], [6.70743, 4.042013, 17.603124], [4.033055, -1.327895, 17.640177], [5.376452, 2.702296, 0.007068], [5.361756, 5.377726, 0.008008], [2.678294, 0.030199, 0.008008], [8.07461, 5.374393, 0.008008], [5.391148, 0.026866, 0.008008], [6.707641, 4.038066, 1.916428], [4.033055, -1.327895, 1.880947], [4.045263, 1.366526, 1.916428], [6.727475, -1.340102, 1.916428], [4.025428, 6.744694, 1.916428], [8.05575, 5.381852, 3.715167], [5.383689, 0.008007, 3.715167], [8.063245, -2.671292, 3.989901], [5.369215, 5.396585, 3.715167], [2.697154, 0.022739, 3.715167], [5.65953, 0.848633, 13.502356], [5.093373, 4.555959, 13.502356], [1.856527, 0.298581, 13.502356], [4.033055, -1.327895, 13.750901], [8.896377, 5.106011, 13.502356], [4.84787, 6.471349, 11.685634], [6.980987, 4.860508, 11.685634], [3.771917, 0.544084, 11.685634], [5.905033, -1.066757, 11.685634], [8.063245, -2.671292, 11.648452], [4.033055, -1.327895, 9.773375], [8.848525, 5.11724, 9.777566], [5.648302, 0.800781, 9.777566], [5.104602, 4.603811, 9.777566], [1.904379, 0.287352, 9.777566], [5.918729, -1.069268, 7.87902], [5.376452, 2.702296, 7.89931], [4.834174, 6.473859, 7.87902], [6.978476, 4.846812, 7.87902], [3.774428, 0.55778, 7.87902], [5.047669, 4.508696, 6.022441], [1.809265, 0.344286, 6.022441], [4.033055, -1.327895, 5.778481], [8.943639, 5.060306, 6.022441], [5.705235, 0.895895, 6.022441]]}}, {"cell": "Σ5(100) twist boundary with one In", "site": "in place of one Rh, 0.1 Å from site 1, with like sites only 2.46 Å apart, 10 neighbours at 2.54–2.82 Å and the next at 3.31", "energy_from_the_grain_eV": -0.357, "k_mesh": [4, 4, 2], "energy_eV": -640713.595641169, "stress_GPa": [[-0.2203, 0.0893, 0.3193], [0.0893, -0.1306, 0.0598], [0.3193, 0.0598, -1.243]], "total_site_moment_bohr_magnetons": 0.0, "start_made_by": "relaxation in the learned potential PET-OMat", "start_angstrom": {"symbols": ["Rh", "Rh", "Rh", "Rh", "Rh", "Rh", "Rh", "Rh", "Rh", "Rh", "Rh", "Rh", "Rh", "Rh", "Rh", "Rh", "Rh", "Rh", "Rh", "Rh", "Rh", "Rh", "Rh", "Rh", "Rh", "Rh", "Rh", "Rh", "Rh", "Rh", "Rh", "Rh", "Rh", "Rh", "Rh", "Rh", "Rh", "Rh", "Rh", "Rh", "Rh", "Rh", "Rh", "Rh", "Rh", "Rh", "Rh", "Rh", "Rh", "Rh", "Rh", "Rh", "Rh", "Rh", "Rh", "Rh", "Rh", "Rh", "Rh", "Rh", "Rh", "Rh", "Rh", "Rh", "Rh", "Rh", "Rh", "Rh", "Rh", "Rh", "Rh", "Rh", "Rh", "Rh", "In", "Rh", "Rh", "Rh", "Rh", "Rh", "Rh", "Rh", "Rh", "Rh", "Rh", "Rh", "Rh", "Rh", "Rh", "Rh", "Rh", "Rh", "Rh", "Rh", "Rh", "Rh", "Rh", "Rh", "Rh", "Rh"], "cell": [[8.060381, -2.686794, 0.0], [2.686794, 8.060381, 0.0], [0.0, 0.0, 19.503282]], "positions": [[8.122941, 2.702706, 15.771774], [2.684958, 2.709792, 15.788137], [2.719255, 5.360747, 15.777564], [8.079794, -2.668887, 15.530065], [8.099092, 0.046359, 15.784103], [9.446211, 4.060593, 17.594401], [4.070724, 4.037342, 17.592885], [6.754049, 1.36721, 17.59856], [1.365651, 1.357697, 17.599087], [1.386633, 4.055719, 17.635299], [0.044991, 0.018037, 0.002373], [8.079588, 0.016746, -0.002554], [8.084053, 2.721416, -0.005266], [2.739491, 2.689612, 0.001939], [2.725456, 5.400634, -0.014491], [1.366475, 1.382642, 1.886323], [1.388119, 4.07057, 1.864685], [9.445811, 4.060619, 1.913872], [4.068945, 4.048362, 1.905336], [6.761559, 1.365043, 1.914696], [2.694728, 2.800934, 3.739043], [2.722849, 5.400204, 3.7358], [5.38946, 2.666161, 4.000988], [8.144373, 0.049765, 3.734526], [8.121679, 2.701167, 3.746297], [2.942215, 6.222486, 13.49048], [7.749581, -0.820886, 13.505519], [7.200302, 2.982022, 13.504467], [9.389161, 1.358641, 13.750627], [3.494155, 2.410345, 13.495141], [7.505941, 1.09428, 11.686032], [1.577497, 2.170298, 11.68467], [9.111955, 3.224126, 11.685336], [3.183075, 4.302236, 11.685146], [5.343896, 2.698709, 11.646732], [9.367777, 1.355491, 9.775258], [3.443871, 2.426754, 9.774022], [2.926848, 6.168771, 9.77814], [7.755966, -0.771843, 9.779405], [7.237546, 2.969976, 9.77354], [3.181042, 4.30341, 7.860641], [7.994929, -2.677475, 7.933051], [7.496295, 1.095678, 7.859588], [1.564943, 2.190658, 7.876566], [9.109449, 3.219152, 7.862002], [7.73676, -0.822962, 6.024455], [7.197411, 2.978124, 6.029693], [9.375625, 1.362974, 5.794705], [3.475353, 2.4005, 6.042178], [2.944124, 6.222192, 6.045718], [2.749149, 0.018221, 15.771982], [8.058052, 5.400996, 15.787742], [5.404665, -0.01168, 15.779698], [5.391983, 2.704757, 15.531876], [5.413043, 5.424895, 15.781453], [4.077199, 1.367052, 17.595928], [6.755874, -1.33657, 17.595994], [4.062149, 6.749228, 17.594909], [6.733149, 4.041089, 17.596999], [4.06568, -1.318615, 17.634905], [5.423328, 2.716357, -0.009034], [5.396563, 5.391626, 0.003214], [2.713869, 0.032565, 0.017322], [8.116777, 5.373972, -0.005799], [5.421555, 0.034545, 0.006935], [6.738806, 4.036948, 1.90784], [4.089993, -1.339823, 1.853502], [4.112059, 1.390382, 1.894004], [6.766911, -1.345772, 1.916142], [4.050626, 6.738818, 1.896729], [8.042688, 5.390599, 3.737149], [5.494885, -0.032777, 3.756233], [8.020968, -2.666641, 3.999708], [5.424591, 5.353322, 3.735348], [2.786731, 0.043641, 3.840535], [5.630177, 0.846242, 13.49239], [5.057269, 4.553381, 13.507422], [1.828913, 0.293697, 13.50054], [4.014053, -1.328806, 13.748701], [8.86793, 5.099589, 13.49569], [4.817933, 6.466229, 11.682576], [6.948176, 4.855149, 11.6884], [3.741859, 0.536604, 11.68111], [5.870677, -1.071316, 11.68579], [8.030475, -2.672625, 11.643992], [3.997898, -1.33658, 9.778174], [8.814124, 5.110416, 9.780172], [5.616499, 0.802444, 9.77461], [5.070792, 4.591047, 9.779821], [1.865893, 0.283219, 9.774812], [5.86945, -1.069488, 7.867343], [5.336507, 2.698968, 7.896082], [4.813042, 6.448756, 7.877046], [6.948647, 4.843865, 7.869249], [3.740915, 0.534666, 7.869018], [5.058541, 4.5493, 6.037696], [1.775968, 0.296489, 6.145297], [4.015917, -1.359201, 5.843135], [8.862529, 5.093621, 6.048184], [5.613891, 0.846441, 6.051712]]}, "relaxed_by_dft_angstrom": {"symbols": ["Rh", "Rh", "Rh", "Rh", "Rh", "Rh", "Rh", "Rh", "Rh", "Rh", "Rh", "Rh", "Rh", "Rh", "Rh", "Rh", "Rh", "Rh", "Rh", "Rh", "Rh", "Rh", "Rh", "Rh", "Rh", "Rh", "Rh", "Rh", "Rh", "Rh", "Rh", "Rh", "Rh", "Rh", "Rh", "Rh", "Rh", "Rh", "Rh", "Rh", "Rh", "Rh", "Rh", "Rh", "Rh", "Rh", "Rh", "Rh", "Rh", "Rh", "Rh", "Rh", "Rh", "Rh", "Rh", "Rh", "Rh", "Rh", "Rh", "Rh", "Rh", "Rh", "Rh", "Rh", "Rh", "Rh", "Rh", "Rh", "Rh", "Rh", "Rh", "Rh", "Rh", "Rh", "In", "Rh", "Rh", "Rh", "Rh", "Rh", "Rh", "Rh", "Rh", "Rh", "Rh", "Rh", "Rh", "Rh", "Rh", "Rh", "Rh", "Rh", "Rh", "Rh", "Rh", "Rh", "Rh", "Rh", "Rh", "Rh"], "cell": [[8.060381, -2.686794, 0.0], [2.686794, 8.060381, 0.0], [0.0, 0.0, 19.503282]], "positions": [[8.125742, 2.70619, 15.770004], [2.690996, 2.712025, 15.791237], [2.724414, 5.359957, 15.775728], [8.084384, -2.665308, 15.536974], [8.102741, 0.046211, 15.786305], [9.451463, 4.059003, 17.592743], [4.073822, 4.037847, 17.59464], [6.755117, 1.37247, 17.597826], [1.367516, 1.358765, 17.600253], [1.387911, 4.055789, 17.635709], [0.048718, 0.01809, 0.003933], [8.079617, 0.020043, 0.000229], [8.086965, 2.723146, -0.004297], [2.740155, 2.689219, 0.002223], [2.728148, 5.398882, -0.013803], [1.369467, 1.381822, 1.886909], [1.391941, 4.071233, 1.868404], [9.452746, 4.061456, 1.915117], [4.070408, 4.046845, 1.907247], [6.762487, 1.367361, 1.920326], [2.701475, 2.798638, 3.740735], [2.728224, 5.405946, 3.7386], [5.391802, 2.660659, 3.995528], [8.152608, 0.047219, 3.734379], [8.127493, 2.704197, 3.749487], [2.936578, 6.222347, 13.49012], [7.744252, -0.819091, 13.508343], [7.198558, 2.978857, 13.503627], [9.383957, 1.356459, 13.744886], [3.488079, 2.408671, 13.495206], [7.502598, 1.09314, 11.685709], [1.573295, 2.168524, 11.684442], [9.109526, 3.224702, 11.683209], [3.180345, 4.300976, 11.684047], [5.338712, 2.698182, 11.647897], [9.363144, 1.354742, 9.77407], [3.438118, 2.424577, 9.775485], [2.924444, 6.169235, 9.777474], [7.751954, -0.773635, 9.775527], [7.234823, 2.968466, 9.773344], [3.179053, 4.30299, 7.864395], [7.992197, -2.676317, 7.919634], [7.493889, 1.096613, 7.85953], [1.558732, 2.187324, 7.872808], [9.106707, 3.219004, 7.860491], [7.722885, -0.816531, 6.01993], [7.19455, 2.976908, 6.028519], [9.374939, 1.356944, 5.799667], [3.468188, 2.403212, 6.05201], [2.939876, 6.215204, 6.04885], [2.751138, 0.021552, 15.771505], [8.064647, 5.404702, 15.789847], [5.412383, -0.008685, 15.781891], [5.396265, 2.706908, 15.534557], [5.419492, 5.423057, 15.782424], [4.080609, 1.36842, 17.596434], [6.758568, -1.333874, 17.600783], [4.065214, 6.749091, 17.594486], [6.739147, 4.044213, 17.598487], [4.069131, -1.316644, 17.633226], [5.425745, 2.719405, -0.005327], [5.401431, 5.392605, 0.002471], [2.716723, 0.032321, 0.013963], [8.122051, 5.375093, -0.004945], [5.423054, 0.036399, 0.010496], [6.741331, 4.038357, 1.907484], [4.089477, -1.33943, 1.857865], [4.116318, 1.388472, 1.893101], [6.768823, -1.346078, 1.913539], [4.053737, 6.739664, 1.898827], [8.041658, 5.389961, 3.737047], [5.509721, -0.035421, 3.763427], [8.029936, -2.665916, 3.995409], [5.427529, 5.34908, 3.736133], [2.787776, 0.049044, 3.823894], [5.623691, 0.844444, 13.491025], [5.052311, 4.554943, 13.50938], [1.826921, 0.291001, 13.501265], [4.010238, -1.329913, 13.744901], [8.863763, 5.09671, 13.495774], [4.813461, 6.46463, 11.681533], [6.943888, 4.855091, 11.688428], [3.737158, 0.535186, 11.680313], [5.867663, -1.072112, 11.685955], [8.027171, -2.671752, 11.645442], [3.994474, -1.337496, 9.776299], [8.80831, 5.109409, 9.781021], [5.614571, 0.800382, 9.774936], [5.068709, 4.58882, 9.778333], [1.859726, 0.280817, 9.771248], [5.863186, -1.073998, 7.864215], [5.332892, 2.698659, 7.898417], [4.812338, 6.453498, 7.873993], [6.943111, 4.844631, 7.866508], [3.737917, 0.534045, 7.871889], [5.055661, 4.54767, 6.038083], [1.785041, 0.293747, 6.142997], [4.013258, -1.357762, 5.83428], [8.863394, 5.092305, 6.045077], [5.605446, 0.849628, 6.054837]]}}, {"cell": "Σ5(100) twist boundary with one In", "site": "in place of one Rh, 0.0 Å from site 3, with like sites only 2.67 Å apart, 12 neighbours at 2.69–2.82 Å and the next at 3.71", "energy_from_the_grain_eV": -0.103, "k_mesh": [4, 4, 2], "energy_eV": -640713.3416062951, "stress_GPa": [[-0.229, 0.0882, -0.0111], [0.0882, -0.2391, -0.2391], [-0.0111, -0.2391, -1.242]], "total_site_moment_bohr_magnetons": 0.0, "start_made_by": "relaxation in the learned potential PET-OMat", "start_angstrom": {"symbols": ["Rh", "Rh", "Rh", "Rh", "Rh", "Rh", "Rh", "Rh", "Rh", "Rh", "Rh", "Rh", "Rh", "Rh", "Rh", "Rh", "Rh", "In", "Rh", "Rh", "Rh", "Rh", "Rh", "Rh", "Rh", "Rh", "Rh", "Rh", "Rh", "Rh", "Rh", "Rh", "Rh", "Rh", "Rh", "Rh", "Rh", "Rh", "Rh", "Rh", "Rh", "Rh", "Rh", "Rh", "Rh", "Rh", "Rh", "Rh", "Rh", "Rh", "Rh", "Rh", "Rh", "Rh", "Rh", "Rh", "Rh", "Rh", "Rh", "Rh", "Rh", "Rh", "Rh", "Rh", "Rh", "Rh", "Rh", "Rh", "Rh", "Rh", "Rh", "Rh", "Rh", "Rh", "Rh", "Rh", "Rh", "Rh", "Rh", "Rh", "Rh", "Rh", "Rh", "Rh", "Rh", "Rh", "Rh", "Rh", "Rh", "Rh", "Rh", "Rh", "Rh", "Rh", "Rh", "Rh", "Rh", "Rh", "Rh", "Rh"], "cell": [[8.060381, -2.686794, 0.0], [2.686794, 8.060381, 0.0], [0.0, 0.0, 19.503282]], "positions": [[8.095841, 2.685172, 15.777542], [2.653835, 2.691565, 15.774648], [2.687235, 5.346506, 15.775627], [8.064807, -2.679926, 15.526851], [8.067391, 0.036202, 15.775505], [9.418887, 4.036022, 17.602693], [4.047405, 4.012345, 17.584849], [6.7085, 1.352387, 17.585626], [1.343014, 1.351039, 17.588001], [1.34734, 4.031669, 17.630845], [0.030664, 0.02366, -0.035205], [8.050614, -0.008413, 0.006498], [8.031062, 2.685703, -0.022076], [2.700044, 2.66807, 0.003487], [2.721425, 5.35694, -0.02897], [1.322506, 1.306932, 1.926176], [1.351641, 3.984813, 1.88873], [9.447053, 4.051752, 1.952103], [4.013698, 4.022101, 1.92364], [6.723758, 1.383156, 1.926826], [2.655843, 2.663264, 3.746587], [2.7267, 5.275374, 3.812412], [5.366573, 2.705115, 4.014458], [8.066569, 0.017269, 3.743807], [8.061495, 2.635606, 3.788769], [2.971059, 6.233089, 13.496262], [7.77661, -0.808181, 13.491407], [7.227078, 3.00043, 13.49878], [9.405727, 1.366759, 13.745646], [3.521654, 2.429483, 13.490599], [7.53378, 1.110779, 11.681528], [1.605803, 2.18765, 11.680388], [9.143162, 3.241801, 11.68041], [3.212992, 4.319211, 11.679546], [5.375217, 2.714885, 11.641579], [9.404137, 1.373847, 9.773147], [3.477074, 2.442513, 9.772708], [2.960278, 6.192502, 9.771774], [7.789239, -0.75607, 9.773384], [7.272291, 2.988786, 9.773055], [3.212885, 4.319927, 7.865505], [8.067725, -2.648666, 7.906933], [7.532755, 1.114417, 7.866086], [1.607824, 2.192524, 7.865779], [9.14393, 3.2458, 7.867906], [7.778825, -0.795525, 6.051397], [7.227855, 3.014072, 6.057674], [9.403542, 1.368662, 5.797033], [3.519372, 2.435018, 6.044739], [2.965321, 6.242264, 6.055142], [2.724646, 6.8e-05, 15.776323], [8.034104, 5.38128, 15.777668], [5.376569, -0.019721, 15.77499], [5.369982, 2.700456, 15.528629], [5.381544, 5.410449, 15.774831], [4.043852, 1.350564, 17.593947], [6.726623, -1.350462, 17.589981], [4.031068, 6.731863, 17.591403], [6.706408, 4.026337, 17.589949], [4.026597, -1.333183, 17.621983], [5.374061, 2.691291, 0.003581], [5.366581, 5.361153, 0.005294], [2.684208, 0.010007, 0.004004], [8.053658, 5.385598, -0.037081], [5.39263, 0.021218, 0.000216], [6.679784, 4.020349, 1.936854], [4.065546, -1.349879, 1.883328], [4.04516, 1.347475, 1.917063], [6.706507, -1.303232, 1.9236], [4.086004, 6.718425, 1.926276], [7.993091, 5.415379, 3.80603], [5.374124, -0.005146, 3.751912], [8.105373, -2.653787, 4.059146], [5.387929, 5.405202, 3.74556], [2.733425, -0.013139, 3.750197], [5.657888, 0.858952, 13.495337], [5.088859, 4.566521, 13.490572], [1.855282, 0.310749, 13.49577], [4.032353, -1.322159, 13.745834], [8.895024, 5.117551, 13.492481], [4.846392, 6.48333, 11.679599], [6.979193, 4.874669, 11.679521], [3.770527, 0.55389, 11.6801], [5.900257, -1.055341, 11.678754], [8.061185, -2.658765, 11.640205], [4.030535, -1.312098, 9.771066], [8.849874, 5.131661, 9.771659], [5.646088, 0.819625, 9.772771], [5.101636, 4.615208, 9.772003], [1.90142, 0.301198, 9.773632], [5.902786, -1.048916, 7.863693], [5.371979, 2.718683, 7.900896], [4.84728, 6.485836, 7.864417], [6.976739, 4.879458, 7.863617], [3.772317, 0.557424, 7.861083], [5.083124, 4.572512, 6.043852], [1.862729, 0.317452, 6.045006], [4.024685, -1.307259, 5.806817], [8.903658, 5.119115, 6.055717], [5.660667, 0.865914, 6.040919]]}, "relaxed_by_dft_angstrom": {"symbols": ["Rh", "Rh", "Rh", "Rh", "Rh", "Rh", "Rh", "Rh", "Rh", "Rh", "Rh", "Rh", "Rh", "Rh", "Rh", "Rh", "Rh", "In", "Rh", "Rh", "Rh", "Rh", "Rh", "Rh", "Rh", "Rh", "Rh", "Rh", "Rh", "Rh", "Rh", "Rh", "Rh", "Rh", "Rh", "Rh", "Rh", "Rh", "Rh", "Rh", "Rh", "Rh", "Rh", "Rh", "Rh", "Rh", "Rh", "Rh", "Rh", "Rh", "Rh", "Rh", "Rh", "Rh", "Rh", "Rh", "Rh", "Rh", "Rh", "Rh", "Rh", "Rh", "Rh", "Rh", "Rh", "Rh", "Rh", "Rh", "Rh", "Rh", "Rh", "Rh", "Rh", "Rh", "Rh", "Rh", "Rh", "Rh", "Rh", "Rh", "Rh", "Rh", "Rh", "Rh", "Rh", "Rh", "Rh", "Rh", "Rh", "Rh", "Rh", "Rh", "Rh", "Rh", "Rh", "Rh", "Rh", "Rh", "Rh", "Rh"], "cell": [[8.060381, -2.686794, 0.0], [2.686794, 8.060381, 0.0], [0.0, 0.0, 19.503282]], "positions": [[8.091924, 2.683632, 15.778402], [2.657261, 2.690154, 15.77666], [2.689974, 5.345659, 15.775909], [8.066643, -2.679208, 15.533208], [8.068147, 0.034701, 15.77668], [9.417021, 4.034456, 17.602589], [4.05071, 4.011894, 17.586016], [6.708504, 1.347014, 17.588439], [1.34407, 1.353683, 17.590846], [1.349581, 4.033021, 17.629175], [0.021523, 0.015449, -0.029146], [8.050274, -0.01118, 0.003529], [8.038737, 2.686163, -0.01611], [2.698766, 2.667672, 0.003361], [2.715402, 5.359571, -0.022674], [1.319234, 1.301378, 1.923501], [1.350382, 3.985599, 1.893336], [9.44642, 4.04914, 1.968828], [4.01095, 4.018681, 1.921385], [6.725515, 1.381525, 1.920027], [2.655767, 2.653736, 3.743582], [2.726058, 5.268699, 3.816592], [5.368852, 2.695345, 4.005407], [8.065622, 0.009449, 3.742494], [8.051422, 2.625655, 3.789692], [2.970047, 6.23332, 13.496971], [7.777147, -0.805461, 13.490686], [7.2304, 3.001917, 13.497861], [9.405899, 1.367889, 13.741306], [3.520721, 2.432345, 13.490919], [7.534204, 1.113179, 11.681015], [1.606445, 2.188553, 11.679462], [9.143241, 3.244286, 11.67883], [3.21463, 4.321896, 11.678815], [5.375271, 2.716743, 11.64237], [9.404565, 1.375889, 9.773978], [3.477052, 2.444879, 9.771827], [2.961008, 6.19427, 9.770064], [7.789812, -0.754208, 9.773908], [7.27083, 2.991472, 9.770473], [3.21246, 4.322227, 7.86234], [8.066841, -2.647121, 7.902841], [7.531478, 1.117077, 7.866502], [1.606683, 2.195079, 7.864943], [9.144954, 3.247454, 7.867502], [7.779343, -0.789975, 6.052364], [7.231873, 3.0186, 6.060176], [9.399965, 1.371956, 5.806231], [3.517228, 2.437332, 6.041331], [2.971838, 6.247166, 6.054129], [2.722532, 0.001259, 15.778812], [8.033414, 5.380984, 15.779255], [5.377649, -0.020365, 15.776052], [5.371268, 2.69739, 15.531964], [5.380479, 5.407601, 15.777341], [4.045353, 1.350048, 17.596938], [6.72707, -1.353614, 17.587918], [4.029412, 6.731587, 17.592673], [6.707204, 4.024242, 17.591688], [4.020931, -1.333426, 17.62231], [5.375236, 2.690174, 0.004926], [5.364331, 5.361923, 0.006034], [2.683622, 0.009039, 0.005855], [8.057065, 5.378126, -0.033873], [5.393954, 0.017504, -0.000744], [6.681277, 4.022945, 1.935662], [4.067032, -1.35188, 1.883091], [4.043709, 1.342486, 1.915677], [6.709133, -1.309328, 1.919881], [4.078605, 6.715803, 1.928039], [7.994921, 5.41626, 3.807062], [5.37491, -0.008653, 3.749809], [8.10685, -2.656765, 4.04916], [5.386735, 5.398298, 3.743557], [2.730463, -0.020417, 3.749695], [5.65677, 0.860423, 13.495477], [5.090221, 4.571441, 13.490478], [1.858163, 0.31138, 13.495173], [4.034123, -1.316292, 13.738038], [8.895505, 5.121103, 13.492672], [4.846533, 6.484988, 11.679621], [6.979041, 4.8762, 11.679837], [3.77154, 0.556169, 11.678448], [5.901078, -1.05366, 11.677337], [8.06163, -2.656786, 11.640214], [4.031751, -1.312155, 9.769412], [8.850802, 5.133383, 9.769172], [5.64528, 0.821347, 9.771826], [5.101624, 4.617033, 9.77072], [1.90239, 0.302853, 9.772366], [5.90473, -1.04532, 7.863387], [5.37008, 2.720879, 7.897647], [4.850086, 6.48822, 7.862773], [6.976783, 4.880896, 7.860156], [3.772123, 0.561201, 7.860348], [5.081137, 4.576275, 6.041694], [1.864394, 0.323735, 6.045688], [4.027384, -1.300422, 5.813969], [8.902157, 5.124694, 6.05659], [5.660812, 0.866616, 6.038441]]}}], "run_times": ["r²SCAN equation of state in the DFT code (1 atoms): 7 s on 16 vCPUs (AMD EPYC).", "vibrations with the learned potential PET-OMat (108 atoms): 112 s on 16 vCPUs (AMD EPYC).", "search for sites, and vibrations, with the learned potential PET-OMat, 4 runs (88 to 108 atoms): 152 to 211 s each on 16 vCPUs (AMD EPYC).", "r²SCAN relaxation, 14 runs (88 to 108 atoms): 40 to 925 s each on 16 vCPUs (AMD EPYC, Intel Xeon).", "search for the boundary's structure with the learned potential PET-OMat, 3 runs (88 to 100 atoms): 59 to 96 s each on 16 vCPUs (AMD EPYC)."]}